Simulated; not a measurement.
{"series": "Added O atoms in amorphous In–Ga–Zn oxides with Ga:Zn = 1:1", "what_changes": "In's share of the cations, and the rate of cooling where the members' names differ in it", "about": "These values are gathered from the members' own records, and the series may have further members that aren't given here. A pair of members is compared in the methods that have both. The methods disagree on it if two put it in opposite orders, each by more than any stated margin, and it's otherwise too close to tell if one is within that margin. Signs are counted likewise. A percentage is null where the mean size is within the margin. Agreement between methods doesn't show that they're right.", "quantities": [{"quantity": "the mean over sites of the barrier of the lowest hop found at charge −2 (the spare oxide ion moves on), in eV", "methods_and_checks": ["Plane-wave PAW DFT in our DFT code, in periodic amorphous cells of about 72 metal atoms that a learned potential quenched and r²SCAN relaxed. r²SCAN found the structures, and the hybrids are single points there. DD-PBE0 has 1/ε∞ of exact exchange, and HISS is a double range-separated hybrid. Each site is an O that was chosen at random, apart from its cell's others. \"HSE06, relaxed\" is no single point, but has each structure converged again in HSE06. At each charge DFT relaxed starting structures about the site. Where a first round of those gave a form of the wanted sort, with an even number of electrons, a learned potential proposed more. The lowest form of that sort was taken, which needn't be the lowest in the cell. Where hops were searched, it then settled, step by step, into any lower minimum that it reaches with its charge kept, either over less than 0.2 eV or, if that minimum is no hop away, by a way no higher than its lowest hop. The film wasn't annealed about it. At −2 the added O is an oxide ion like the rest, and is taken to be the one that is left over when all O are matched to the perfect film's sites by the least movement. At 0 two O are bonded, as a peroxide. The first starts lay within about 3.5 Å of the chosen O, and were followed wherever they relaxed to. The charge −1, which has one hole within 4.2 Å of the added O, was searched from their forms. A single hole counts as trapped if two atoms have at least 0.45 of its spin in r²SCAN, by Hirshfeld's moments. r²SCAN tends to spread a hole, and to distort the film too little about it. It may find none where a hybrid would, and the hybrids' single points may bind one too weakly. That, or a missed form, would make the correlation energy U too low. So a hole was also relaxed in HSE06 directly, with the metals pushed back from one O near the defect, and the spin set there. It began from r²SCAN's lowest minimum, or from the form with no hole, and r²SCAN's starts may include its result. In \"HSE06, relaxed\", levels and comparisons between sites take the lower of the two forms, unless that hole went over 4.2 Å away. Where it's over 0.1 eV the lower, those comparisons leave out the other methods' values that involve this charge, as a film's means always do. They leave out those values in every method where HSE06's hole didn't stay at the defect, and r²SCAN's lies over 0.2 eV above one that spread or went elsewhere. A hop moves the defect by over 1.5 Å, or changes which anions are bonded to each other. It keeps its charge all the way, and in r²SCAN has a barrier back of at least 0.15 eV. Ways on which the charge leaves for a band weren't aimed at, and don't count. An oxide ion often moves by pushing on the next, so any O within 3 Å of it may make that move. But where the spare's own place moves no more than 1.5 Å, it's called a rearrangement, and isn't ranked among the ion's hops. A peroxide's paths were searched without spin, so a lower one on which its two holes part would be missed. A hop's barrier is r²SCAN's highest saddle over the start, with no zero-point energy or correction for images. Where it has several, those within 0.1 eV of that one were tested too, and some lower ones, as where its prefactor is large. So was every saddle at which a peroxide's bond is over 1.6 Å long, or shared with a third O, as the hybrids raise those. Its rate adds the waiting time over any of them that lengthens the wait by a quarter or more in some method. An untested one may still be the slowest. A rate is along that one way, and counts no time in any minimum but the start. A hop's end may fall further. A single hop may be undone, so these aren't the activation energies of diffusion. A hop is a site's lowest of its sort in r²SCAN, even where the defect would sooner ionise. A site has no value where none of that sort was converged, and may have none where its search suggests a lower one, so those that have one needn't be typical. Nor has it one in a method in which the hop is shallow, with a filled level at its start or a counted saddle over the conduction edge or within 0.3 eV of it. Of a site's hops that end with the same sort of bonds among anions, only the lowest counts, and none does where a lower way was left unjoined. Two sites that lead to one form and hop count once. The methods share their sites, so they can agree on a difference that is only the sites' scatter. At 14 sites of seven such defects in two compositions, r²SCAN's search was repeated with about twice the starts and paths. Two, of F and Cl in an O's place, found lower starts and hadn't ended. Of the others' 14 lowest barriers, eight stayed within 0.05 eV, and six fell, by 3 to 23%, so a lower hop is often missed. Converged again in cells four times as large, in r²SCAN at the lower cutoff, 13 barriers moved by 0.06 eV (root mean square; 4% of their mean), and one of them by about 20%. Another, which moves 26 atoms, didn't converge there. At the same structures, 94 r²SCAN barriers, none of them O₂'s, differed in VASP by 0.05 eV (root mean square; 4% of their mean), and the oxide ion's by 9%. Against the RPA at the same structures, 131 barriers of F, Cl, N₂ and the oxide ion differed by 8% in r²SCAN, 4% in HSE06, 5% in DD-PBE0 and 14% in HISS (root mean squares, over their mean of 1.3 eV). But 31 of a peroxide were on average 5% under the RPA's in r²SCAN, and 28% over it in HSE06, 33% in DD-PBE0 and 55% in HISS. These defects' prefactors weren't tested, and nor was the harmonic approximation. We know of no measured barrier or rate that is surely this defect's, so these values are unchecked."], "members": [{"member": "In:Ga:Zn = 0:1:1, cooled at 10 K/ps", "note": "Over 14 of 16 sites, with a standard error of about 0.09.", "r²SCAN": 0.82, "HSE06": 0.86, "DD-PBE0": 0.88, "HISS": 0.91, "HSE06, relaxed": 0.86}, {"member": "In:Ga:Zn = 1:1:1, cooled at 10 K/ps", "note": "Over 25 of 32 sites, with a standard error of about 0.06. At 4 of them, in some method and with electrons at the conduction edge, the defect may sooner change its charge.", "r²SCAN": 0.83, "HSE06": 0.87, "DD-PBE0": 0.89, "HISS": 0.96, "HSE06, relaxed": 0.87}, {"member": "In:Ga:Zn = 2:1:1, cooled at 10 K/ps", "note": "Over 12 of 16 sites, with a standard error of about 0.10. At 5 of them, in some method and with electrons at the conduction edge, the defect may sooner change its charge.", "r²SCAN": 0.85, "HSE06": 0.84, "DD-PBE0": 0.85, "HISS": 0.87, "HSE06, relaxed": 0.84}, {"member": "In:Ga:Zn = 3:1:1, cooled at 10 K/ps", "note": "Over 15 of 16 sites, with a standard error of about 0.10. At 10 of them, in some method and with electrons at the conduction edge, the defect may sooner change its charge.", "r²SCAN": 0.88, "HSE06": 0.9, "DD-PBE0": 0.91, "HISS": 0.96, "HSE06, relaxed": 0.9}, {"member": "In:Ga:Zn = 4:1:1, cooled at 10 K/ps", "note": "Over 10 of 14 sites, with a standard error of about 0.11. At 7 of them, in some method and with electrons at the conduction edge, the defect may sooner change its charge.", "r²SCAN": 0.82, "HSE06": 0.87, "DD-PBE0": 0.87, "HISS": 0.98, "HSE06, relaxed": 0.86}, {"member": "In:Ga:Zn = 10:1:1, cooled at 30 K/ps", "note": "Over 9 of 14 sites, with a standard error of about 0.10. Those that have it needn't be typical. At 8 of them, in some method and with electrons at the conduction edge, the defect may sooner change its charge.", "r²SCAN": 0.91, "HSE06": 0.89, "DD-PBE0": 0.9, "HISS": 0.94, "HSE06, relaxed": 0.89}], "agreement": {"margin": 0.15, "all methods": {"on_each_member's_sign": {"agree": 6, "disagree": 0}, "on_each_pair's_order": {"agree": 0, "disagree": 0, "too_close_to_tell": 15}}, "HSE06 against r²SCAN": {"on_each_member's_sign": {"agree": 6, "disagree": 0}, "on_each_pair's_order": {"agree": 0, "disagree": 0, "too_close_to_tell": 15}, "mean_difference": 0.02, "mean_absolute_difference_as_percent_of_the_mean_size": 3.5, "mean_absolute_difference_in_changes_between_members_as_percent_of_their_mean_size": null}, "DD-PBE0 against r²SCAN": {"on_each_member's_sign": {"agree": 6, "disagree": 0}, "on_each_pair's_order": {"agree": 0, "disagree": 0, "too_close_to_tell": 15}, "mean_difference": 0.0317, "mean_absolute_difference_as_percent_of_the_mean_size": 4.1, "mean_absolute_difference_in_changes_between_members_as_percent_of_their_mean_size": null}, "HISS against r²SCAN": {"on_each_member's_sign": {"agree": 6, "disagree": 0}, "on_each_pair's_order": {"agree": 0, "disagree": 0, "too_close_to_tell": 15}, "mean_difference": 0.085, "mean_absolute_difference_as_percent_of_the_mean_size": 10.0, "mean_absolute_difference_in_changes_between_members_as_percent_of_their_mean_size": null}, "HSE06, relaxed against r²SCAN": {"on_each_member's_sign": {"agree": 6, "disagree": 0}, "on_each_pair's_order": {"agree": 0, "disagree": 0, "too_close_to_tell": 15}, "mean_difference": 0.0183, "mean_absolute_difference_as_percent_of_the_mean_size": 3.3, "mean_absolute_difference_in_changes_between_members_as_percent_of_their_mean_size": null}}}, {"quantity": "the mean over sites of log10 of the rate per second of the lowest hop found at charge −2 (the spare oxide ion moves on), at 400 °C", "methods_and_checks": ["Plane-wave PAW DFT in our DFT code, in periodic amorphous cells of about 72 metal atoms that a learned potential quenched and r²SCAN relaxed. r²SCAN found the structures, and the hybrids are single points there. DD-PBE0 has 1/ε∞ of exact exchange, and HISS is a double range-separated hybrid. Each site is an O that was chosen at random, apart from its cell's others. \"HSE06, relaxed\" is no single point, but has each structure converged again in HSE06. At each charge DFT relaxed starting structures about the site. Where a first round of those gave a form of the wanted sort, with an even number of electrons, a learned potential proposed more. The lowest form of that sort was taken, which needn't be the lowest in the cell. Where hops were searched, it then settled, step by step, into any lower minimum that it reaches with its charge kept, either over less than 0.2 eV or, if that minimum is no hop away, by a way no higher than its lowest hop. The film wasn't annealed about it. At −2 the added O is an oxide ion like the rest, and is taken to be the one that is left over when all O are matched to the perfect film's sites by the least movement. At 0 two O are bonded, as a peroxide. The first starts lay within about 3.5 Å of the chosen O, and were followed wherever they relaxed to. The charge −1, which has one hole within 4.2 Å of the added O, was searched from their forms. A single hole counts as trapped if two atoms have at least 0.45 of its spin in r²SCAN, by Hirshfeld's moments. r²SCAN tends to spread a hole, and to distort the film too little about it. It may find none where a hybrid would, and the hybrids' single points may bind one too weakly. That, or a missed form, would make the correlation energy U too low. So a hole was also relaxed in HSE06 directly, with the metals pushed back from one O near the defect, and the spin set there. It began from r²SCAN's lowest minimum, or from the form with no hole, and r²SCAN's starts may include its result. In \"HSE06, relaxed\", levels and comparisons between sites take the lower of the two forms, unless that hole went over 4.2 Å away. Where it's over 0.1 eV the lower, those comparisons leave out the other methods' values that involve this charge, as a film's means always do. They leave out those values in every method where HSE06's hole didn't stay at the defect, and r²SCAN's lies over 0.2 eV above one that spread or went elsewhere. A hop moves the defect by over 1.5 Å, or changes which anions are bonded to each other. It keeps its charge all the way, and in r²SCAN has a barrier back of at least 0.15 eV. Ways on which the charge leaves for a band weren't aimed at, and don't count. An oxide ion often moves by pushing on the next, so any O within 3 Å of it may make that move. But where the spare's own place moves no more than 1.5 Å, it's called a rearrangement, and isn't ranked among the ion's hops. A peroxide's paths were searched without spin, so a lower one on which its two holes part would be missed. A hop's barrier is r²SCAN's highest saddle over the start, with no zero-point energy or correction for images. Where it has several, those within 0.1 eV of that one were tested too, and some lower ones, as where its prefactor is large. So was every saddle at which a peroxide's bond is over 1.6 Å long, or shared with a third O, as the hybrids raise those. Its rate adds the waiting time over any of them that lengthens the wait by a quarter or more in some method. An untested one may still be the slowest. A rate is along that one way, and counts no time in any minimum but the start. A hop's end may fall further. A single hop may be undone, so these aren't the activation energies of diffusion. A hop is a site's lowest of its sort in r²SCAN, even where the defect would sooner ionise. A site has no value where none of that sort was converged, and may have none where its search suggests a lower one, so those that have one needn't be typical. Nor has it one in a method in which the hop is shallow, with a filled level at its start or a counted saddle over the conduction edge or within 0.3 eV of it. Of a site's hops that end with the same sort of bonds among anions, only the lowest counts, and none does where a lower way was left unjoined. Rates are from harmonic transition-state theory with quantum modes and no thermal expansion, times Skodje and Truhlar's tunnelling factor for a parabolic barrier. A prefactor is one saddle's rate divided by exp(−barrier/kT), so it includes the zero-point energy, which the barrier leaves out. Every method's rate has r²SCAN's prefactor, in which any other mode within 15 cm⁻¹ of zero counts as 15. Two sites that lead to one form and hop count once. The methods share their sites, so they can agree on a difference that is only the sites' scatter. At 14 sites of seven such defects in two compositions, r²SCAN's search was repeated with about twice the starts and paths. Two, of F and Cl in an O's place, found lower starts and hadn't ended. Of the others' 14 lowest barriers, eight stayed within 0.05 eV, and six fell, by 3 to 23%, so a lower hop is often missed. Converged again in cells four times as large, in r²SCAN at the lower cutoff, 13 barriers moved by 0.06 eV (root mean square; 4% of their mean), and one of them by about 20%. Another, which moves 26 atoms, didn't converge there. At the same structures, 94 r²SCAN barriers, none of them O₂'s, differed in VASP by 0.05 eV (root mean square; 4% of their mean), and the oxide ion's by 9%. Against the RPA at the same structures, 131 barriers of F, Cl, N₂ and the oxide ion differed by 8% in r²SCAN, 4% in HSE06, 5% in DD-PBE0 and 14% in HISS (root mean squares, over their mean of 1.3 eV). But 31 of a peroxide were on average 5% under the RPA's in r²SCAN, and 28% over it in HSE06, 33% in DD-PBE0 and 55% in HISS. These defects' prefactors weren't tested, and nor was the harmonic approximation. We know of no measured barrier or rate that is surely this defect's, so these values are unchecked."], "members": [{"member": "In:Ga:Zn = 0:1:1, cooled at 10 K/ps", "note": "Over 14 of 16 sites, with a standard error of about 0.66.", "r²SCAN": 6.8, "HSE06": 6.5, "DD-PBE0": 6.3, "HISS": 6.0, "HSE06, relaxed": 6.5}, {"member": "In:Ga:Zn = 1:1:1, cooled at 10 K/ps", "note": "Over 25 of 32 sites, with a standard error of about 0.45. At 4 of them, in some method and with electrons at the conduction edge, the defect may sooner change its charge.", "r²SCAN": 7.1, "HSE06": 6.8, "DD-PBE0": 6.6, "HISS": 6.1, "HSE06, relaxed": 6.8}, {"member": "In:Ga:Zn = 2:1:1, cooled at 10 K/ps", "note": "Over 12 of 16 sites, with a standard error of about 0.74. At 5 of them, in some method and with electrons at the conduction edge, the defect may sooner change its charge.", "r²SCAN": 6.6, "HSE06": 6.7, "DD-PBE0": 6.7, "HISS": 6.5, "HSE06, relaxed": 6.7}, {"member": "In:Ga:Zn = 3:1:1, cooled at 10 K/ps", "note": "Over 15 of 16 sites, with a standard error of about 0.70. At 10 of them, in some method and with electrons at the conduction edge, the defect may sooner change its charge.", "r²SCAN": 6.4, "HSE06": 6.2, "DD-PBE0": 6.2, "HISS": 5.8, "HSE06, relaxed": 6.2}, {"member": "In:Ga:Zn = 4:1:1, cooled at 10 K/ps", "note": "Over 10 of 14 sites, with a standard error of about 0.75. At 7 of them, in some method and with electrons at the conduction edge, the defect may sooner change its charge.", "r²SCAN": 7.0, "HSE06": 6.7, "DD-PBE0": 6.7, "HISS": 5.9, "HSE06, relaxed": 6.7}, {"member": "In:Ga:Zn = 10:1:1, cooled at 30 K/ps", "note": "Over 9 of 14 sites, with a standard error of about 0.77. Those that have it needn't be typical. At 8 of them, in some method and with electrons at the conduction edge, the defect may sooner change its charge.", "r²SCAN": 6.0, "HSE06": 6.1, "DD-PBE0": 6.1, "HISS": 5.7, "HSE06, relaxed": 6.2}], "agreement": {"margin": 1.08, "all methods": {"on_each_member's_sign": {"agree": 6, "disagree": 0}, "on_each_pair's_order": {"agree": 0, "disagree": 0, "too_close_to_tell": 15}}, "HSE06 against r²SCAN": {"on_each_member's_sign": {"agree": 6, "disagree": 0}, "on_each_pair's_order": {"agree": 0, "disagree": 0, "too_close_to_tell": 15}, "mean_difference": -0.15, "mean_absolute_difference_as_percent_of_the_mean_size": 3.3, "mean_absolute_difference_in_changes_between_members_as_percent_of_their_mean_size": null}, "DD-PBE0 against r²SCAN": {"on_each_member's_sign": {"agree": 6, "disagree": 0}, "on_each_pair's_order": {"agree": 0, "disagree": 0, "too_close_to_tell": 15}, "mean_difference": -0.217, "mean_absolute_difference_as_percent_of_the_mean_size": 4.3, "mean_absolute_difference_in_changes_between_members_as_percent_of_their_mean_size": null}, "HISS against r²SCAN": {"on_each_member's_sign": {"agree": 6, "disagree": 0}, "on_each_pair's_order": {"agree": 0, "disagree": 0, "too_close_to_tell": 15}, "mean_difference": -0.65, "mean_absolute_difference_as_percent_of_the_mean_size": 9.8, "mean_absolute_difference_in_changes_between_members_as_percent_of_their_mean_size": null}, "HSE06, relaxed against r²SCAN": {"on_each_member's_sign": {"agree": 6, "disagree": 0}, "on_each_pair's_order": {"agree": 0, "disagree": 0, "too_close_to_tell": 15}, "mean_difference": -0.133, "mean_absolute_difference_as_percent_of_the_mean_size": 3.5, "mean_absolute_difference_in_changes_between_members_as_percent_of_their_mean_size": null}}}, {"quantity": "the mean over sites of the barrier of the lowest hop found at charge 0 (the O–O bond passes to another pair of O), in eV", "methods_and_checks": ["Plane-wave PAW DFT in our DFT code, in periodic amorphous cells of about 72 metal atoms that a learned potential quenched and r²SCAN relaxed. r²SCAN found the structures, and the hybrids are single points there. DD-PBE0 has 1/ε∞ of exact exchange, and HISS is a double range-separated hybrid. Each site is an O that was chosen at random, apart from its cell's others. \"HSE06, relaxed\" is no single point, but has each structure converged again in HSE06. At each charge DFT relaxed starting structures about the site. Where a first round of those gave a form of the wanted sort, with an even number of electrons, a learned potential proposed more. The lowest form of that sort was taken, which needn't be the lowest in the cell. Where hops were searched, it then settled, step by step, into any lower minimum that it reaches with its charge kept, either over less than 0.2 eV or, if that minimum is no hop away, by a way no higher than its lowest hop. The film wasn't annealed about it. At −2 the added O is an oxide ion like the rest, and is taken to be the one that is left over when all O are matched to the perfect film's sites by the least movement. At 0 two O are bonded, as a peroxide. The first starts lay within about 3.5 Å of the chosen O, and were followed wherever they relaxed to. The charge −1, which has one hole within 4.2 Å of the added O, was searched from their forms. A single hole counts as trapped if two atoms have at least 0.45 of its spin in r²SCAN, by Hirshfeld's moments. r²SCAN tends to spread a hole, and to distort the film too little about it. It may find none where a hybrid would, and the hybrids' single points may bind one too weakly. That, or a missed form, would make the correlation energy U too low. So a hole was also relaxed in HSE06 directly, with the metals pushed back from one O near the defect, and the spin set there. It began from r²SCAN's lowest minimum, or from the form with no hole, and r²SCAN's starts may include its result. In \"HSE06, relaxed\", levels and comparisons between sites take the lower of the two forms, unless that hole went over 4.2 Å away. Where it's over 0.1 eV the lower, those comparisons leave out the other methods' values that involve this charge, as a film's means always do. They leave out those values in every method where HSE06's hole didn't stay at the defect, and r²SCAN's lies over 0.2 eV above one that spread or went elsewhere. A hop moves the defect by over 1.5 Å, or changes which anions are bonded to each other. It keeps its charge all the way, and in r²SCAN has a barrier back of at least 0.15 eV. Ways on which the charge leaves for a band weren't aimed at, and don't count. An oxide ion often moves by pushing on the next, so any O within 3 Å of it may make that move. But where the spare's own place moves no more than 1.5 Å, it's called a rearrangement, and isn't ranked among the ion's hops. A peroxide's paths were searched without spin, so a lower one on which its two holes part would be missed. A hop's barrier is r²SCAN's highest saddle over the start, with no zero-point energy or correction for images. Where it has several, those within 0.1 eV of that one were tested too, and some lower ones, as where its prefactor is large. So was every saddle at which a peroxide's bond is over 1.6 Å long, or shared with a third O, as the hybrids raise those. Its rate adds the waiting time over any of them that lengthens the wait by a quarter or more in some method. An untested one may still be the slowest. A rate is along that one way, and counts no time in any minimum but the start. A hop's end may fall further. A single hop may be undone, so these aren't the activation energies of diffusion. A hop is a site's lowest of its sort in r²SCAN, even where the defect would sooner ionise. A site has no value where none of that sort was converged, and may have none where its search suggests a lower one, so those that have one needn't be typical. Nor has it one in a method in which the hop is shallow, with a filled level at its start or a counted saddle over the conduction edge or within 0.3 eV of it. Of a site's hops that end with the same sort of bonds among anions, only the lowest counts, and none does where a lower way was left unjoined. Two sites that lead to one form and hop count once. The methods share their sites, so they can agree on a difference that is only the sites' scatter. At 14 sites of seven such defects in two compositions, r²SCAN's search was repeated with about twice the starts and paths. Two, of F and Cl in an O's place, found lower starts and hadn't ended. Of the others' 14 lowest barriers, eight stayed within 0.05 eV, and six fell, by 3 to 23%, so a lower hop is often missed. Converged again in cells four times as large, in r²SCAN at the lower cutoff, 13 barriers moved by 0.06 eV (root mean square; 4% of their mean), and one of them by about 20%. Another, which moves 26 atoms, didn't converge there. At the same structures, 94 r²SCAN barriers, none of them O₂'s, differed in VASP by 0.05 eV (root mean square; 4% of their mean), and the oxide ion's by 9%. Against the RPA at the same structures, 131 barriers of F, Cl, N₂ and the oxide ion differed by 8% in r²SCAN, 4% in HSE06, 5% in DD-PBE0 and 14% in HISS (root mean squares, over their mean of 1.3 eV). But 31 of a peroxide were on average 5% under the RPA's in r²SCAN, and 28% over it in HSE06, 33% in DD-PBE0 and 55% in HISS. These defects' prefactors weren't tested, and nor was the harmonic approximation. We know of no measured barrier or rate that is surely this defect's, so these values are unchecked."], "members": [{"member": "In:Ga:Zn = 0:1:1, cooled at 10 K/ps", "note": "Over 16 of 16 sites, with a standard error of about 0.05. At 16 of them, in some method and with electrons at the conduction edge, the defect may sooner change its charge.", "r²SCAN": 0.98, "HSE06": 1.4, "DD-PBE0": 1.53, "HISS": 1.75, "HSE06, relaxed": 1.4}, {"member": "In:Ga:Zn = 1:1:1, cooled at 10 K/ps", "note": "Over 30 of 32 sites, with a standard error of about 0.04. At 30 of them, in some method and with electrons at the conduction edge, the defect may sooner change its charge.", "r²SCAN": 0.93, "HSE06": 1.31, "DD-PBE0": 1.38, "HISS": 1.64, "HSE06, relaxed": 1.31}, {"member": "In:Ga:Zn = 2:1:1, cooled at 10 K/ps", "note": "Over 16 of 16 sites, with a standard error of about 0.06. At 16 of them, in some method and with electrons at the conduction edge, the defect may sooner change its charge.", "r²SCAN": 1.06, "HSE06": 1.41, "DD-PBE0": 1.46, "HISS": 1.71, "HSE06, relaxed": 1.41}, {"member": "In:Ga:Zn = 3:1:1, cooled at 10 K/ps", "note": "Over 16 of 16 sites, with a standard error of about 0.06. At 16 of them, in some method and with electrons at the conduction edge, the defect may sooner change its charge.", "r²SCAN": 1.03, "HSE06": 1.42, "DD-PBE0": 1.45, "HISS": 1.75, "HSE06, relaxed": 1.42}, {"member": "In:Ga:Zn = 4:1:1, cooled at 10 K/ps", "note": "Over 14 of 14 sites, with a standard error of about 0.05. At 14 of them, in some method and with electrons at the conduction edge, the defect may sooner change its charge.", "r²SCAN": 0.97, "HSE06": 1.4, "DD-PBE0": 1.43, "HISS": 1.75}, {"member": "In:Ga:Zn = 10:1:1, cooled at 30 K/ps", "note": "Over 13 of 14 sites, with a standard error of about 0.09. At 13 of them, in some method and with electrons at the conduction edge, the defect may sooner change its charge.", "r²SCAN": 1.05, "HSE06": 1.47, "DD-PBE0": 1.49, "HISS": 1.84, "HSE06, relaxed": 1.47}], "agreement": {"margin": 0.13, "all methods": {"on_each_member's_sign": {"agree": 6, "disagree": 0}, "on_each_pair's_order": {"agree": 0, "disagree": 0, "too_close_to_tell": 15}}, "HSE06 against r²SCAN": {"on_each_member's_sign": {"agree": 6, "disagree": 0}, "on_each_pair's_order": {"agree": 0, "disagree": 0, "too_close_to_tell": 15}, "mean_difference": 0.398, "mean_absolute_difference_as_percent_of_the_mean_size": 39.7, "mean_absolute_difference_in_changes_between_members_as_percent_of_their_mean_size": null}, "DD-PBE0 against r²SCAN": {"on_each_member's_sign": {"agree": 6, "disagree": 0}, "on_each_pair's_order": {"agree": 0, "disagree": 0, "too_close_to_tell": 15}, "mean_difference": 0.453, "mean_absolute_difference_as_percent_of_the_mean_size": 45.2, "mean_absolute_difference_in_changes_between_members_as_percent_of_their_mean_size": null}, "HISS against r²SCAN": {"on_each_member's_sign": {"agree": 6, "disagree": 0}, "on_each_pair's_order": {"agree": 0, "disagree": 0, "too_close_to_tell": 15}, "mean_difference": 0.737, "mean_absolute_difference_as_percent_of_the_mean_size": 73.4, "mean_absolute_difference_in_changes_between_members_as_percent_of_their_mean_size": null}, "HSE06, relaxed against r²SCAN": {"on_each_member's_sign": {"agree": 5, "disagree": 0}, "on_each_pair's_order": {"agree": 0, "disagree": 0, "too_close_to_tell": 10}, "mean_difference": 0.392, "mean_absolute_difference_as_percent_of_the_mean_size": 38.8, "mean_absolute_difference_in_changes_between_members_as_percent_of_their_mean_size": null}}}, {"quantity": "the mean over sites of log10 of the rate per second of the lowest hop found at charge 0 (the O–O bond passes to another pair of O), at 400 °C", "methods_and_checks": ["Plane-wave PAW DFT in our DFT code, in periodic amorphous cells of about 72 metal atoms that a learned potential quenched and r²SCAN relaxed. r²SCAN found the structures, and the hybrids are single points there. DD-PBE0 has 1/ε∞ of exact exchange, and HISS is a double range-separated hybrid. Each site is an O that was chosen at random, apart from its cell's others. \"HSE06, relaxed\" is no single point, but has each structure converged again in HSE06. At each charge DFT relaxed starting structures about the site. Where a first round of those gave a form of the wanted sort, with an even number of electrons, a learned potential proposed more. The lowest form of that sort was taken, which needn't be the lowest in the cell. Where hops were searched, it then settled, step by step, into any lower minimum that it reaches with its charge kept, either over less than 0.2 eV or, if that minimum is no hop away, by a way no higher than its lowest hop. The film wasn't annealed about it. At −2 the added O is an oxide ion like the rest, and is taken to be the one that is left over when all O are matched to the perfect film's sites by the least movement. At 0 two O are bonded, as a peroxide. The first starts lay within about 3.5 Å of the chosen O, and were followed wherever they relaxed to. The charge −1, which has one hole within 4.2 Å of the added O, was searched from their forms. A single hole counts as trapped if two atoms have at least 0.45 of its spin in r²SCAN, by Hirshfeld's moments. r²SCAN tends to spread a hole, and to distort the film too little about it. It may find none where a hybrid would, and the hybrids' single points may bind one too weakly. That, or a missed form, would make the correlation energy U too low. So a hole was also relaxed in HSE06 directly, with the metals pushed back from one O near the defect, and the spin set there. It began from r²SCAN's lowest minimum, or from the form with no hole, and r²SCAN's starts may include its result. In \"HSE06, relaxed\", levels and comparisons between sites take the lower of the two forms, unless that hole went over 4.2 Å away. Where it's over 0.1 eV the lower, those comparisons leave out the other methods' values that involve this charge, as a film's means always do. They leave out those values in every method where HSE06's hole didn't stay at the defect, and r²SCAN's lies over 0.2 eV above one that spread or went elsewhere. A hop moves the defect by over 1.5 Å, or changes which anions are bonded to each other. It keeps its charge all the way, and in r²SCAN has a barrier back of at least 0.15 eV. Ways on which the charge leaves for a band weren't aimed at, and don't count. An oxide ion often moves by pushing on the next, so any O within 3 Å of it may make that move. But where the spare's own place moves no more than 1.5 Å, it's called a rearrangement, and isn't ranked among the ion's hops. A peroxide's paths were searched without spin, so a lower one on which its two holes part would be missed. A hop's barrier is r²SCAN's highest saddle over the start, with no zero-point energy or correction for images. Where it has several, those within 0.1 eV of that one were tested too, and some lower ones, as where its prefactor is large. So was every saddle at which a peroxide's bond is over 1.6 Å long, or shared with a third O, as the hybrids raise those. Its rate adds the waiting time over any of them that lengthens the wait by a quarter or more in some method. An untested one may still be the slowest. A rate is along that one way, and counts no time in any minimum but the start. A hop's end may fall further. A single hop may be undone, so these aren't the activation energies of diffusion. A hop is a site's lowest of its sort in r²SCAN, even where the defect would sooner ionise. A site has no value where none of that sort was converged, and may have none where its search suggests a lower one, so those that have one needn't be typical. Nor has it one in a method in which the hop is shallow, with a filled level at its start or a counted saddle over the conduction edge or within 0.3 eV of it. Of a site's hops that end with the same sort of bonds among anions, only the lowest counts, and none does where a lower way was left unjoined. Rates are from harmonic transition-state theory with quantum modes and no thermal expansion, times Skodje and Truhlar's tunnelling factor for a parabolic barrier. A prefactor is one saddle's rate divided by exp(−barrier/kT), so it includes the zero-point energy, which the barrier leaves out. Every method's rate has r²SCAN's prefactor, in which any other mode within 15 cm⁻¹ of zero counts as 15. Two sites that lead to one form and hop count once. The methods share their sites, so they can agree on a difference that is only the sites' scatter. At 14 sites of seven such defects in two compositions, r²SCAN's search was repeated with about twice the starts and paths. Two, of F and Cl in an O's place, found lower starts and hadn't ended. Of the others' 14 lowest barriers, eight stayed within 0.05 eV, and six fell, by 3 to 23%, so a lower hop is often missed. Converged again in cells four times as large, in r²SCAN at the lower cutoff, 13 barriers moved by 0.06 eV (root mean square; 4% of their mean), and one of them by about 20%. Another, which moves 26 atoms, didn't converge there. At the same structures, 94 r²SCAN barriers, none of them O₂'s, differed in VASP by 0.05 eV (root mean square; 4% of their mean), and the oxide ion's by 9%. Against the RPA at the same structures, 131 barriers of F, Cl, N₂ and the oxide ion differed by 8% in r²SCAN, 4% in HSE06, 5% in DD-PBE0 and 14% in HISS (root mean squares, over their mean of 1.3 eV). But 31 of a peroxide were on average 5% under the RPA's in r²SCAN, and 28% over it in HSE06, 33% in DD-PBE0 and 55% in HISS. These defects' prefactors weren't tested, and nor was the harmonic approximation. We know of no measured barrier or rate that is surely this defect's, so these values are unchecked."], "members": [{"member": "In:Ga:Zn = 0:1:1, cooled at 10 K/ps", "note": "Over 16 of 16 sites, with a standard error of about 0.34. At 16 of them, in some method and with electrons at the conduction edge, the defect may sooner change its charge.", "r²SCAN": 5.8, "HSE06": 2.6, "DD-PBE0": 1.7, "HISS": 0.1, "HSE06, relaxed": 2.7}, {"member": "In:Ga:Zn = 1:1:1, cooled at 10 K/ps", "note": "Over 30 of 32 sites, with a standard error of about 0.27. At 30 of them, in some method and with electrons at the conduction edge, the defect may sooner change its charge.", "r²SCAN": 6.1, "HSE06": 3.2, "DD-PBE0": 2.7, "HISS": 0.6, "HSE06, relaxed": 3.1}, {"member": "In:Ga:Zn = 2:1:1, cooled at 10 K/ps", "note": "Over 16 of 16 sites, with a standard error of about 0.46. At 16 of them, in some method and with electrons at the conduction edge, the defect may sooner change its charge.", "r²SCAN": 5.2, "HSE06": 2.6, "DD-PBE0": 2.2, "HISS": 0.4, "HSE06, relaxed": 2.6}, {"member": "In:Ga:Zn = 3:1:1, cooled at 10 K/ps", "note": "Over 16 of 16 sites, with a standard error of about 0.43. At 16 of them, in some method and with electrons at the conduction edge, the defect may sooner change its charge.", "r²SCAN": 5.9, "HSE06": 3.0, "DD-PBE0": 2.8, "HISS": 0.5, "HSE06, relaxed": 3.0}, {"member": "In:Ga:Zn = 4:1:1, cooled at 10 K/ps", "note": "Over 14 of 14 sites, with a standard error of about 0.38. At 14 of them, in some method and with electrons at the conduction edge, the defect may sooner change its charge.", "r²SCAN": 6.0, "HSE06": 2.8, "DD-PBE0": 2.6, "HISS": 0.2}, {"member": "In:Ga:Zn = 10:1:1, cooled at 30 K/ps", "note": "Over 13 of 14 sites, with a standard error of about 0.63. At 13 of them, in some method and with electrons at the conduction edge, the defect may sooner change its charge.", "r²SCAN": 5.5, "HSE06": 2.3, "DD-PBE0": 2.2, "HISS": -0.4, "HSE06, relaxed": 2.4}], "agreement": {"margin": 0.89, "all methods": {"on_each_member's_sign": {"agree": 0, "disagree": 0, "too_close_to_tell": 6}, "on_each_pair's_order": {"agree": 0, "disagree": 0, "too_close_to_tell": 15}}, "HSE06 against r²SCAN": {"on_each_member's_sign": {"agree": 6, "disagree": 0}, "on_each_pair's_order": {"agree": 0, "disagree": 0, "too_close_to_tell": 15}, "mean_difference": -3.0, "mean_absolute_difference_as_percent_of_the_mean_size": 52.2, "mean_absolute_difference_in_changes_between_members_as_percent_of_their_mean_size": null}, "DD-PBE0 against r²SCAN": {"on_each_member's_sign": {"agree": 6, "disagree": 0}, "on_each_pair's_order": {"agree": 0, "disagree": 0, "too_close_to_tell": 15}, "mean_difference": -3.38, "mean_absolute_difference_as_percent_of_the_mean_size": 58.8, "mean_absolute_difference_in_changes_between_members_as_percent_of_their_mean_size": null}, "HISS against r²SCAN": {"on_each_member's_sign": {"agree": 0, "disagree": 0, "too_close_to_tell": 6}, "on_each_pair's_order": {"agree": 0, "disagree": 0, "too_close_to_tell": 15}, "mean_difference": -5.52, "mean_absolute_difference_as_percent_of_the_mean_size": 95.9, "mean_absolute_difference_in_changes_between_members_as_percent_of_their_mean_size": null}, "HSE06, relaxed against r²SCAN": {"on_each_member's_sign": {"agree": 5, "disagree": 0}, "on_each_pair's_order": {"agree": 0, "disagree": 0, "too_close_to_tell": 10}, "mean_difference": -2.94, "mean_absolute_difference_as_percent_of_the_mean_size": 51.6, "mean_absolute_difference_in_changes_between_members_as_percent_of_their_mean_size": null}}}, {"quantity": "the mean over sites of the level (0/−2) from the conduction edge, in eV", "methods_and_checks": ["Plane-wave PAW DFT in our DFT code, in periodic amorphous cells of about 72 metal atoms that a learned potential quenched and r²SCAN relaxed. r²SCAN found the structures, and the hybrids are single points there. DD-PBE0 has 1/ε∞ of exact exchange, and HISS is a double range-separated hybrid. Each site is an O that was chosen at random, apart from its cell's others. \"HSE06, relaxed\" is no single point, but has each structure converged again in HSE06. At each charge DFT relaxed starting structures about the site. Where a first round of those gave a form of the wanted sort, with an even number of electrons, a learned potential proposed more. The lowest form of that sort was taken, which needn't be the lowest in the cell. Where hops were searched, it then settled, step by step, into any lower minimum that it reaches with its charge kept, either over less than 0.2 eV or, if that minimum is no hop away, by a way no higher than its lowest hop. The film wasn't annealed about it. At −2 the added O is an oxide ion like the rest, and is taken to be the one that is left over when all O are matched to the perfect film's sites by the least movement. At 0 two O are bonded, as a peroxide. The first starts lay within about 3.5 Å of the chosen O, and were followed wherever they relaxed to. The charge −1, which has one hole within 4.2 Å of the added O, was searched from their forms. A single hole counts as trapped if two atoms have at least 0.45 of its spin in r²SCAN, by Hirshfeld's moments. r²SCAN tends to spread a hole, and to distort the film too little about it. It may find none where a hybrid would, and the hybrids' single points may bind one too weakly. That, or a missed form, would make the correlation energy U too low. So a hole was also relaxed in HSE06 directly, with the metals pushed back from one O near the defect, and the spin set there. It began from r²SCAN's lowest minimum, or from the form with no hole, and r²SCAN's starts may include its result. In \"HSE06, relaxed\", levels and comparisons between sites take the lower of the two forms, unless that hole went over 4.2 Å away. Where it's over 0.1 eV the lower, those comparisons leave out the other methods' values that involve this charge, as a film's means always do. They leave out those values in every method where HSE06's hole didn't stay at the defect, and r²SCAN's lies over 0.2 eV above one that spread or went elsewhere. A formation energy has the Fermi level at the same method's conduction edge, counts O from ½O₂ at rest, and has Kumagai and Oba's correction for a charge's images. A level (q/q′) is the Fermi level at which those charges' lowest forms tie. Unless they say otherwise, levels are counted from the same method's conduction edge in the perfect cell, with its atoms at rest, so a positive one is in the band. The valence edge is that cell's highest filled level, and a level under it means that the holes would rather be in the band. Two charges' forms may lie at different places, and what is calculated from both then includes the energy of that move. A site that has no such form, as one that traps nothing, has no value. Two sites that lead to one form count once. The methods share their sites, so they can agree on a difference that is only the sites' scatter. At 30 sites of ten such defects in three compositions, r²SCAN's search was repeated with up to twice the starts and other random shakes. Of their 55 forms, 51 kept their energy within 0.05 eV. The other four differed by 0.3 to 0.5 eV (20 to 35% of r²SCAN's mean gap), two each way, so a search can miss a lower form. In cells four times as large, relaxed again in r²SCAN at the lower cutoff and with no new search, 55 formation energies moved by 0.13 eV, and 39 levels by 0.12 (root mean squares; both about 9% of that gap). Those of charged added O, of two holes and of two trapped electrons moved by up to 0.5. At the same structures, 16 r²SCAN levels differed in VASP by 0.04 eV, and 47 formation energies by 0.08 (root mean squares; 3 and 6% of that gap). From each method's conduction edge, 27 two-electron levels of added O, and of N, F or Cl in an O's place, lay on average 0.60 eV higher in r²SCAN than in the RPA with G₀W₀'s edge, and 0.42 higher in HSE06 (20 and 14% of G₀W₀'s gap). DD-PBE0's and HISS's differed from the RPA's by 2 and 4% of it (root mean squares). No energy or level of this defect in an amorphous film was compared with a measurement, so those and their trends with composition are unchecked. We found no sound measured energy of a peroxide of In, Ga or Zn. In crystals, the enthalpies of making Li₂O₂, SrO₂ and BaO₂ from their metals' oxides and O₂ were compared with measured ones, at 298 K and with r²SCAN's harmonic modes. HSE06's were too high by 0.29 eV for each added O (a root mean square; 49% of their size), which misses our bar of 0.2 eV, DD-PBE0's by 49%, HISS's by 41% and r²SCAN's by 27%. HSE06's changes between metals were off by 17% of the measured changes, within our bar of 50%. HSE06's gap of amorphous InGaZnO₄ is 21% under measured ones, and DD-PBE0's and HISS's are 8 to 9% over."], "members": [{"member": "In:Ga:Zn = 0:1:1, cooled at 10 K/ps", "note": "Over 16 of 16 sites, with a standard error of about 0.04. Hops were searched at 14 sites, which lets a form settle lower.", "r²SCAN": -1.24, "HSE06": -1.47, "DD-PBE0": -2.0, "HISS": -1.87, "HSE06, relaxed": -1.48}, {"member": "In:Ga:Zn = 1:1:1, cooled at 10 K/ps", "note": "Over 31 of 32 sites, with a standard error of about 0.04. Hops were searched at 30 sites, which lets a form settle lower.", "r²SCAN": -0.9, "HSE06": -1.07, "DD-PBE0": -1.48, "HISS": -1.49, "HSE06, relaxed": -1.09}, {"member": "In:Ga:Zn = 2:1:1, cooled at 10 K/ps", "note": "Over 15 of 16 sites, with a standard error of about 0.05. Hops were searched at 16 sites, which lets a form settle lower.", "r²SCAN": -0.72, "HSE06": -0.87, "DD-PBE0": -1.24, "HISS": -1.31, "HSE06, relaxed": -0.91}, {"member": "In:Ga:Zn = 3:1:1, cooled at 10 K/ps", "note": "Over 16 of 16 sites, with a standard error of about 0.05. Hops were searched at 16 sites, which lets a form settle lower.", "r²SCAN": -0.51, "HSE06": -0.63, "DD-PBE0": -0.97, "HISS": -1.03, "HSE06, relaxed": -0.67}, {"member": "In:Ga:Zn = 4:1:1, cooled at 10 K/ps", "note": "Over 12 of 14 sites, with a standard error of about 0.06. Hops were searched at 14 sites, which lets a form settle lower.", "r²SCAN": -0.6, "HSE06": -0.75, "DD-PBE0": -1.09, "HISS": -1.22, "HSE06, relaxed": -0.79}, {"member": "In:Ga:Zn = 10:1:1, cooled at 30 K/ps", "note": "Over 14 of 14 sites, with a standard error of about 0.05. Hops were searched at 14 sites, which lets a form settle lower.", "r²SCAN": -0.48, "HSE06": -0.57, "DD-PBE0": -0.88, "HISS": -0.99, "HSE06, relaxed": -0.61}], "agreement": {"margin": 0.08, "all methods": {"on_each_member's_sign": {"agree": 6, "disagree": 0}, "on_each_pair's_order": {"agree": 14, "disagree": 0, "too_close_to_tell": 1}}, "HSE06 against r²SCAN": {"on_each_member's_sign": {"agree": 6, "disagree": 0}, "on_each_pair's_order": {"agree": 14, "disagree": 0, "too_close_to_tell": 1}, "mean_difference": -0.152, "mean_absolute_difference_as_percent_of_the_mean_size": 20.4, "mean_absolute_difference_in_changes_between_members_as_percent_of_their_mean_size": 16.7}, "DD-PBE0 against r²SCAN": {"on_each_member's_sign": {"agree": 6, "disagree": 0}, "on_each_pair's_order": {"agree": 14, "disagree": 0, "too_close_to_tell": 1}, "mean_difference": -0.535, "mean_absolute_difference_as_percent_of_the_mean_size": 72.1, "mean_absolute_difference_in_changes_between_members_as_percent_of_their_mean_size": 43.0}, "HISS against r²SCAN": {"on_each_member's_sign": {"agree": 6, "disagree": 0}, "on_each_pair's_order": {"agree": 14, "disagree": 0, "too_close_to_tell": 1}, "mean_difference": -0.577, "mean_absolute_difference_as_percent_of_the_mean_size": 77.8, "mean_absolute_difference_in_changes_between_members_as_percent_of_their_mean_size": 17.7}, "HSE06, relaxed against r²SCAN": {"on_each_member's_sign": {"agree": 6, "disagree": 0}, "on_each_pair's_order": {"agree": 14, "disagree": 0, "too_close_to_tell": 1}, "mean_difference": -0.183, "mean_absolute_difference_as_percent_of_the_mean_size": 24.7, "mean_absolute_difference_in_changes_between_members_as_percent_of_their_mean_size": 12.6}}}, {"quantity": "the mean over sites of the level (0/−1) from the conduction edge, in eV", "methods_and_checks": ["Plane-wave PAW DFT in our DFT code, in periodic amorphous cells of about 72 metal atoms that a learned potential quenched and r²SCAN relaxed. r²SCAN found the structures, and the hybrids are single points there. DD-PBE0 has 1/ε∞ of exact exchange, and HISS is a double range-separated hybrid. Each site is an O that was chosen at random, apart from its cell's others. \"HSE06, relaxed\" is no single point, but has each structure converged again in HSE06. At each charge DFT relaxed starting structures about the site. Where a first round of those gave a form of the wanted sort, with an even number of electrons, a learned potential proposed more. The lowest form of that sort was taken, which needn't be the lowest in the cell. Where hops were searched, it then settled, step by step, into any lower minimum that it reaches with its charge kept, either over less than 0.2 eV or, if that minimum is no hop away, by a way no higher than its lowest hop. The film wasn't annealed about it. At −2 the added O is an oxide ion like the rest, and is taken to be the one that is left over when all O are matched to the perfect film's sites by the least movement. At 0 two O are bonded, as a peroxide. The first starts lay within about 3.5 Å of the chosen O, and were followed wherever they relaxed to. The charge −1, which has one hole within 4.2 Å of the added O, was searched from their forms. A single hole counts as trapped if two atoms have at least 0.45 of its spin in r²SCAN, by Hirshfeld's moments. r²SCAN tends to spread a hole, and to distort the film too little about it. It may find none where a hybrid would, and the hybrids' single points may bind one too weakly. That, or a missed form, would make the correlation energy U too low. So a hole was also relaxed in HSE06 directly, with the metals pushed back from one O near the defect, and the spin set there. It began from r²SCAN's lowest minimum, or from the form with no hole, and r²SCAN's starts may include its result. In \"HSE06, relaxed\", levels and comparisons between sites take the lower of the two forms, unless that hole went over 4.2 Å away. Where it's over 0.1 eV the lower, those comparisons leave out the other methods' values that involve this charge, as a film's means always do. They leave out those values in every method where HSE06's hole didn't stay at the defect, and r²SCAN's lies over 0.2 eV above one that spread or went elsewhere. A formation energy has the Fermi level at the same method's conduction edge, counts O from ½O₂ at rest, and has Kumagai and Oba's correction for a charge's images. A level (q/q′) is the Fermi level at which those charges' lowest forms tie. Unless they say otherwise, levels are counted from the same method's conduction edge in the perfect cell, with its atoms at rest, so a positive one is in the band. The valence edge is that cell's highest filled level, and a level under it means that the holes would rather be in the band. Two charges' forms may lie at different places, and what is calculated from both then includes the energy of that move. A site that has no such form, as one that traps nothing, has no value. Two sites that lead to one form count once. The methods share their sites, so they can agree on a difference that is only the sites' scatter. At 30 sites of ten such defects in three compositions, r²SCAN's search was repeated with up to twice the starts and other random shakes. Of their 55 forms, 51 kept their energy within 0.05 eV. The other four differed by 0.3 to 0.5 eV (20 to 35% of r²SCAN's mean gap), two each way, so a search can miss a lower form. In cells four times as large, relaxed again in r²SCAN at the lower cutoff and with no new search, 55 formation energies moved by 0.13 eV, and 39 levels by 0.12 (root mean squares; both about 9% of that gap). Those of charged added O, of two holes and of two trapped electrons moved by up to 0.5. At the same structures, 16 r²SCAN levels differed in VASP by 0.04 eV, and 47 formation energies by 0.08 (root mean squares; 3 and 6% of that gap). From each method's conduction edge, 27 two-electron levels of added O, and of N, F or Cl in an O's place, lay on average 0.60 eV higher in r²SCAN than in the RPA with G₀W₀'s edge, and 0.42 higher in HSE06 (20 and 14% of G₀W₀'s gap). DD-PBE0's and HISS's differed from the RPA's by 2 and 4% of it (root mean squares). No energy or level of this defect in an amorphous film was compared with a measurement, so those and their trends with composition are unchecked. We found no sound measured energy of a peroxide of In, Ga or Zn. In crystals, the enthalpies of making Li₂O₂, SrO₂ and BaO₂ from their metals' oxides and O₂ were compared with measured ones, at 298 K and with r²SCAN's harmonic modes. HSE06's were too high by 0.29 eV for each added O (a root mean square; 49% of their size), which misses our bar of 0.2 eV, DD-PBE0's by 49%, HISS's by 41% and r²SCAN's by 27%. HSE06's changes between metals were off by 17% of the measured changes, within our bar of 50%. HSE06's gap of amorphous InGaZnO₄ is 21% under measured ones, and DD-PBE0's and HISS's are 8 to 9% over."], "members": [{"member": "In:Ga:Zn = 0:1:1, cooled at 10 K/ps", "note": "Over 16 of 16 sites, with a standard error of about 0.06. Hops were searched at 14 sites, which lets a form settle lower.", "HSE06, relaxed": -1.15}, {"member": "In:Ga:Zn = 1:1:1, cooled at 10 K/ps", "note": "Over 31 of 32 sites, with a standard error of about 0.07. Hops were searched at 30 sites, which lets a form settle lower.", "HSE06, relaxed": -0.68}, {"member": "In:Ga:Zn = 2:1:1, cooled at 10 K/ps", "note": "Over 15 of 16 sites, with a standard error of about 0.07. Hops were searched at 16 sites, which lets a form settle lower.", "HSE06, relaxed": -0.51}, {"member": "In:Ga:Zn = 3:1:1, cooled at 10 K/ps", "note": "Over 16 of 16 sites, with a standard error of about 0.08. Hops were searched at 16 sites, which lets a form settle lower.", "HSE06, relaxed": -0.23}, {"member": "In:Ga:Zn = 4:1:1, cooled at 10 K/ps", "note": "Over 12 of 14 sites, with a standard error of about 0.09. Hops were searched at 14 sites, which lets a form settle lower.", "HSE06, relaxed": -0.39}, {"member": "In:Ga:Zn = 10:1:1, cooled at 30 K/ps", "note": "Over 14 of 14 sites, with a standard error of about 0.11. Hops were searched at 14 sites, which lets a form settle lower.", "HSE06, relaxed": -0.25}]}, {"quantity": "the mean over sites of the level (−1/−2) from the conduction edge, in eV", "methods_and_checks": ["Plane-wave PAW DFT in our DFT code, in periodic amorphous cells of about 72 metal atoms that a learned potential quenched and r²SCAN relaxed. r²SCAN found the structures, and the hybrids are single points there. DD-PBE0 has 1/ε∞ of exact exchange, and HISS is a double range-separated hybrid. Each site is an O that was chosen at random, apart from its cell's others. \"HSE06, relaxed\" is no single point, but has each structure converged again in HSE06. At each charge DFT relaxed starting structures about the site. Where a first round of those gave a form of the wanted sort, with an even number of electrons, a learned potential proposed more. The lowest form of that sort was taken, which needn't be the lowest in the cell. Where hops were searched, it then settled, step by step, into any lower minimum that it reaches with its charge kept, either over less than 0.2 eV or, if that minimum is no hop away, by a way no higher than its lowest hop. The film wasn't annealed about it. At −2 the added O is an oxide ion like the rest, and is taken to be the one that is left over when all O are matched to the perfect film's sites by the least movement. At 0 two O are bonded, as a peroxide. The first starts lay within about 3.5 Å of the chosen O, and were followed wherever they relaxed to. The charge −1, which has one hole within 4.2 Å of the added O, was searched from their forms. A single hole counts as trapped if two atoms have at least 0.45 of its spin in r²SCAN, by Hirshfeld's moments. r²SCAN tends to spread a hole, and to distort the film too little about it. It may find none where a hybrid would, and the hybrids' single points may bind one too weakly. That, or a missed form, would make the correlation energy U too low. So a hole was also relaxed in HSE06 directly, with the metals pushed back from one O near the defect, and the spin set there. It began from r²SCAN's lowest minimum, or from the form with no hole, and r²SCAN's starts may include its result. In \"HSE06, relaxed\", levels and comparisons between sites take the lower of the two forms, unless that hole went over 4.2 Å away. Where it's over 0.1 eV the lower, those comparisons leave out the other methods' values that involve this charge, as a film's means always do. They leave out those values in every method where HSE06's hole didn't stay at the defect, and r²SCAN's lies over 0.2 eV above one that spread or went elsewhere. A formation energy has the Fermi level at the same method's conduction edge, counts O from ½O₂ at rest, and has Kumagai and Oba's correction for a charge's images. A level (q/q′) is the Fermi level at which those charges' lowest forms tie. Unless they say otherwise, levels are counted from the same method's conduction edge in the perfect cell, with its atoms at rest, so a positive one is in the band. The valence edge is that cell's highest filled level, and a level under it means that the holes would rather be in the band. Two charges' forms may lie at different places, and what is calculated from both then includes the energy of that move. A site that has no such form, as one that traps nothing, has no value. Two sites that lead to one form count once. The methods share their sites, so they can agree on a difference that is only the sites' scatter. At 30 sites of ten such defects in three compositions, r²SCAN's search was repeated with up to twice the starts and other random shakes. Of their 55 forms, 51 kept their energy within 0.05 eV. The other four differed by 0.3 to 0.5 eV (20 to 35% of r²SCAN's mean gap), two each way, so a search can miss a lower form. In cells four times as large, relaxed again in r²SCAN at the lower cutoff and with no new search, 55 formation energies moved by 0.13 eV, and 39 levels by 0.12 (root mean squares; both about 9% of that gap). Those of charged added O, of two holes and of two trapped electrons moved by up to 0.5. At the same structures, 16 r²SCAN levels differed in VASP by 0.04 eV, and 47 formation energies by 0.08 (root mean squares; 3 and 6% of that gap). From each method's conduction edge, 27 two-electron levels of added O, and of N, F or Cl in an O's place, lay on average 0.60 eV higher in r²SCAN than in the RPA with G₀W₀'s edge, and 0.42 higher in HSE06 (20 and 14% of G₀W₀'s gap). DD-PBE0's and HISS's differed from the RPA's by 2 and 4% of it (root mean squares). No energy or level of this defect in an amorphous film was compared with a measurement, so those and their trends with composition are unchecked. We found no sound measured energy of a peroxide of In, Ga or Zn. In crystals, the enthalpies of making Li₂O₂, SrO₂ and BaO₂ from their metals' oxides and O₂ were compared with measured ones, at 298 K and with r²SCAN's harmonic modes. HSE06's were too high by 0.29 eV for each added O (a root mean square; 49% of their size), which misses our bar of 0.2 eV, DD-PBE0's by 49%, HISS's by 41% and r²SCAN's by 27%. HSE06's changes between metals were off by 17% of the measured changes, within our bar of 50%. HSE06's gap of amorphous InGaZnO₄ is 21% under measured ones, and DD-PBE0's and HISS's are 8 to 9% over."], "members": [{"member": "In:Ga:Zn = 0:1:1, cooled at 10 K/ps", "note": "Over 14 of 16 sites, with a standard error of about 0.05. Hops were searched at 14 sites, which lets a form settle lower.", "HSE06, relaxed": -1.81}, {"member": "In:Ga:Zn = 1:1:1, cooled at 10 K/ps", "note": "Over 27 of 32 sites, with a standard error of about 0.04. Hops were searched at 30 sites, which lets a form settle lower.", "HSE06, relaxed": -1.48}, {"member": "In:Ga:Zn = 2:1:1, cooled at 10 K/ps", "note": "Over 13 of 16 sites, with a standard error of about 0.07. Hops were searched at 16 sites, which lets a form settle lower.", "HSE06, relaxed": -1.32}, {"member": "In:Ga:Zn = 3:1:1, cooled at 10 K/ps", "note": "Over 16 of 16 sites, with a standard error of about 0.07. Hops were searched at 16 sites, which lets a form settle lower.", "HSE06, relaxed": -1.1}, {"member": "In:Ga:Zn = 4:1:1, cooled at 10 K/ps", "note": "Over 14 of 14 sites, with a standard error of about 0.05. Hops were searched at 14 sites, which lets a form settle lower.", "HSE06, relaxed": -1.17}, {"member": "In:Ga:Zn = 10:1:1, cooled at 30 K/ps", "note": "Over 13 of 14 sites, with a standard error of about 0.05. Hops were searched at 14 sites, which lets a form settle lower.", "HSE06, relaxed": -0.95}]}, {"quantity": "the mean over sites of the level (0/−2) over the valence edge, in eV", "methods_and_checks": ["Plane-wave PAW DFT in our DFT code, in periodic amorphous cells of about 72 metal atoms that a learned potential quenched and r²SCAN relaxed. r²SCAN found the structures, and the hybrids are single points there. DD-PBE0 has 1/ε∞ of exact exchange, and HISS is a double range-separated hybrid. Each site is an O that was chosen at random, apart from its cell's others. \"HSE06, relaxed\" is no single point, but has each structure converged again in HSE06. At each charge DFT relaxed starting structures about the site. Where a first round of those gave a form of the wanted sort, with an even number of electrons, a learned potential proposed more. The lowest form of that sort was taken, which needn't be the lowest in the cell. Where hops were searched, it then settled, step by step, into any lower minimum that it reaches with its charge kept, either over less than 0.2 eV or, if that minimum is no hop away, by a way no higher than its lowest hop. The film wasn't annealed about it. At −2 the added O is an oxide ion like the rest, and is taken to be the one that is left over when all O are matched to the perfect film's sites by the least movement. At 0 two O are bonded, as a peroxide. The first starts lay within about 3.5 Å of the chosen O, and were followed wherever they relaxed to. The charge −1, which has one hole within 4.2 Å of the added O, was searched from their forms. A single hole counts as trapped if two atoms have at least 0.45 of its spin in r²SCAN, by Hirshfeld's moments. r²SCAN tends to spread a hole, and to distort the film too little about it. It may find none where a hybrid would, and the hybrids' single points may bind one too weakly. That, or a missed form, would make the correlation energy U too low. So a hole was also relaxed in HSE06 directly, with the metals pushed back from one O near the defect, and the spin set there. It began from r²SCAN's lowest minimum, or from the form with no hole, and r²SCAN's starts may include its result. In \"HSE06, relaxed\", levels and comparisons between sites take the lower of the two forms, unless that hole went over 4.2 Å away. Where it's over 0.1 eV the lower, those comparisons leave out the other methods' values that involve this charge, as a film's means always do. They leave out those values in every method where HSE06's hole didn't stay at the defect, and r²SCAN's lies over 0.2 eV above one that spread or went elsewhere. A formation energy has the Fermi level at the same method's conduction edge, counts O from ½O₂ at rest, and has Kumagai and Oba's correction for a charge's images. A level (q/q′) is the Fermi level at which those charges' lowest forms tie. Unless they say otherwise, levels are counted from the same method's conduction edge in the perfect cell, with its atoms at rest, so a positive one is in the band. The valence edge is that cell's highest filled level, and a level under it means that the holes would rather be in the band. Two charges' forms may lie at different places, and what is calculated from both then includes the energy of that move. A site that has no such form, as one that traps nothing, has no value. Two sites that lead to one form count once. The methods share their sites, so they can agree on a difference that is only the sites' scatter. At 30 sites of ten such defects in three compositions, r²SCAN's search was repeated with up to twice the starts and other random shakes. Of their 55 forms, 51 kept their energy within 0.05 eV. The other four differed by 0.3 to 0.5 eV (20 to 35% of r²SCAN's mean gap), two each way, so a search can miss a lower form. In cells four times as large, relaxed again in r²SCAN at the lower cutoff and with no new search, 55 formation energies moved by 0.13 eV, and 39 levels by 0.12 (root mean squares; both about 9% of that gap). Those of charged added O, of two holes and of two trapped electrons moved by up to 0.5. At the same structures, 16 r²SCAN levels differed in VASP by 0.04 eV, and 47 formation energies by 0.08 (root mean squares; 3 and 6% of that gap). From each method's conduction edge, 27 two-electron levels of added O, and of N, F or Cl in an O's place, lay on average 0.60 eV higher in r²SCAN than in the RPA with G₀W₀'s edge, and 0.42 higher in HSE06 (20 and 14% of G₀W₀'s gap). DD-PBE0's and HISS's differed from the RPA's by 2 and 4% of it (root mean squares). No energy or level of this defect in an amorphous film was compared with a measurement, so those and their trends with composition are unchecked. We found no sound measured energy of a peroxide of In, Ga or Zn. In crystals, the enthalpies of making Li₂O₂, SrO₂ and BaO₂ from their metals' oxides and O₂ were compared with measured ones, at 298 K and with r²SCAN's harmonic modes. HSE06's were too high by 0.29 eV for each added O (a root mean square; 49% of their size), which misses our bar of 0.2 eV, DD-PBE0's by 49%, HISS's by 41% and r²SCAN's by 27%. HSE06's changes between metals were off by 17% of the measured changes, within our bar of 50%. HSE06's gap of amorphous InGaZnO₄ is 21% under measured ones, and DD-PBE0's and HISS's are 8 to 9% over."], "members": [{"member": "In:Ga:Zn = 0:1:1, cooled at 10 K/ps", "note": "Over 16 of 16 sites, with a standard error of about 0.05. Hops were searched at 14 sites, which lets a form settle lower.", "r²SCAN": 0.47, "HSE06": 1.47, "DD-PBE0": 2.21, "HISS": 1.99, "HSE06, relaxed": 1.49}, {"member": "In:Ga:Zn = 1:1:1, cooled at 10 K/ps", "note": "Over 31 of 32 sites, with a standard error of about 0.05. Hops were searched at 30 sites, which lets a form settle lower.", "r²SCAN": 0.48, "HSE06": 1.43, "DD-PBE0": 1.97, "HISS": 1.91, "HSE06, relaxed": 1.45}, {"member": "In:Ga:Zn = 2:1:1, cooled at 10 K/ps", "note": "Over 15 of 16 sites, with a standard error of about 0.05. Hops were searched at 16 sites, which lets a form settle lower.", "r²SCAN": 0.52, "HSE06": 1.45, "DD-PBE0": 1.94, "HISS": 1.95, "HSE06, relaxed": 1.49}, {"member": "In:Ga:Zn = 3:1:1, cooled at 10 K/ps", "note": "Over 16 of 16 sites, with a standard error of about 0.05. Hops were searched at 16 sites, which lets a form settle lower.", "r²SCAN": 0.65, "HSE06": 1.59, "DD-PBE0": 2.03, "HISS": 2.09, "HSE06, relaxed": 1.63}, {"member": "In:Ga:Zn = 4:1:1, cooled at 10 K/ps", "note": "Over 12 of 14 sites, with a standard error of about 0.06. Hops were searched at 14 sites, which lets a form settle lower.", "r²SCAN": 0.59, "HSE06": 1.48, "DD-PBE0": 1.9, "HISS": 1.9, "HSE06, relaxed": 1.51}, {"member": "In:Ga:Zn = 10:1:1, cooled at 30 K/ps", "note": "Over 14 of 14 sites, with a standard error of about 0.05. Hops were searched at 14 sites, which lets a form settle lower.", "r²SCAN": 0.56, "HSE06": 1.49, "DD-PBE0": 1.87, "HISS": 1.98, "HSE06, relaxed": 1.53}], "agreement": {"margin": 0.08, "all methods": {"on_each_member's_sign": {"agree": 6, "disagree": 0}, "on_each_pair's_order": {"agree": 2, "disagree": 3, "too_close_to_tell": 10}}, "HSE06 against r²SCAN": {"on_each_member's_sign": {"agree": 6, "disagree": 0}, "on_each_pair's_order": {"agree": 4, "disagree": 0, "too_close_to_tell": 11}, "mean_difference": 0.94, "mean_absolute_difference_as_percent_of_the_mean_size": 172.5, "mean_absolute_difference_in_changes_between_members_as_percent_of_their_mean_size": 48.8}, "DD-PBE0 against r²SCAN": {"on_each_member's_sign": {"agree": 6, "disagree": 0}, "on_each_pair's_order": {"agree": 2, "disagree": 3, "too_close_to_tell": 10}, "mean_difference": 1.44, "mean_absolute_difference_as_percent_of_the_mean_size": 264.5, "mean_absolute_difference_in_changes_between_members_as_percent_of_their_mean_size": 215.0}, "HISS against r²SCAN": {"on_each_member's_sign": {"agree": 6, "disagree": 0}, "on_each_pair's_order": {"agree": 4, "disagree": 1, "too_close_to_tell": 10}, "mean_difference": 1.43, "mean_absolute_difference_as_percent_of_the_mean_size": 261.5, "mean_absolute_difference_in_changes_between_members_as_percent_of_their_mean_size": 87.4}, "HSE06, relaxed against r²SCAN": {"on_each_member's_sign": {"agree": 6, "disagree": 0}, "on_each_pair's_order": {"agree": 4, "disagree": 0, "too_close_to_tell": 11}, "mean_difference": 0.972, "mean_absolute_difference_as_percent_of_the_mean_size": 178.3, "mean_absolute_difference_in_changes_between_members_as_percent_of_their_mean_size": 41.7}}}, {"quantity": "the mean over sites of the level (0/−1) over the valence edge, in eV", "methods_and_checks": ["Plane-wave PAW DFT in our DFT code, in periodic amorphous cells of about 72 metal atoms that a learned potential quenched and r²SCAN relaxed. r²SCAN found the structures, and the hybrids are single points there. DD-PBE0 has 1/ε∞ of exact exchange, and HISS is a double range-separated hybrid. Each site is an O that was chosen at random, apart from its cell's others. \"HSE06, relaxed\" is no single point, but has each structure converged again in HSE06. At each charge DFT relaxed starting structures about the site. Where a first round of those gave a form of the wanted sort, with an even number of electrons, a learned potential proposed more. The lowest form of that sort was taken, which needn't be the lowest in the cell. Where hops were searched, it then settled, step by step, into any lower minimum that it reaches with its charge kept, either over less than 0.2 eV or, if that minimum is no hop away, by a way no higher than its lowest hop. The film wasn't annealed about it. At −2 the added O is an oxide ion like the rest, and is taken to be the one that is left over when all O are matched to the perfect film's sites by the least movement. At 0 two O are bonded, as a peroxide. The first starts lay within about 3.5 Å of the chosen O, and were followed wherever they relaxed to. The charge −1, which has one hole within 4.2 Å of the added O, was searched from their forms. A single hole counts as trapped if two atoms have at least 0.45 of its spin in r²SCAN, by Hirshfeld's moments. r²SCAN tends to spread a hole, and to distort the film too little about it. It may find none where a hybrid would, and the hybrids' single points may bind one too weakly. That, or a missed form, would make the correlation energy U too low. So a hole was also relaxed in HSE06 directly, with the metals pushed back from one O near the defect, and the spin set there. It began from r²SCAN's lowest minimum, or from the form with no hole, and r²SCAN's starts may include its result. In \"HSE06, relaxed\", levels and comparisons between sites take the lower of the two forms, unless that hole went over 4.2 Å away. Where it's over 0.1 eV the lower, those comparisons leave out the other methods' values that involve this charge, as a film's means always do. They leave out those values in every method where HSE06's hole didn't stay at the defect, and r²SCAN's lies over 0.2 eV above one that spread or went elsewhere. A formation energy has the Fermi level at the same method's conduction edge, counts O from ½O₂ at rest, and has Kumagai and Oba's correction for a charge's images. A level (q/q′) is the Fermi level at which those charges' lowest forms tie. Unless they say otherwise, levels are counted from the same method's conduction edge in the perfect cell, with its atoms at rest, so a positive one is in the band. The valence edge is that cell's highest filled level, and a level under it means that the holes would rather be in the band. Two charges' forms may lie at different places, and what is calculated from both then includes the energy of that move. A site that has no such form, as one that traps nothing, has no value. Two sites that lead to one form count once. The methods share their sites, so they can agree on a difference that is only the sites' scatter. At 30 sites of ten such defects in three compositions, r²SCAN's search was repeated with up to twice the starts and other random shakes. Of their 55 forms, 51 kept their energy within 0.05 eV. The other four differed by 0.3 to 0.5 eV (20 to 35% of r²SCAN's mean gap), two each way, so a search can miss a lower form. In cells four times as large, relaxed again in r²SCAN at the lower cutoff and with no new search, 55 formation energies moved by 0.13 eV, and 39 levels by 0.12 (root mean squares; both about 9% of that gap). Those of charged added O, of two holes and of two trapped electrons moved by up to 0.5. At the same structures, 16 r²SCAN levels differed in VASP by 0.04 eV, and 47 formation energies by 0.08 (root mean squares; 3 and 6% of that gap). From each method's conduction edge, 27 two-electron levels of added O, and of N, F or Cl in an O's place, lay on average 0.60 eV higher in r²SCAN than in the RPA with G₀W₀'s edge, and 0.42 higher in HSE06 (20 and 14% of G₀W₀'s gap). DD-PBE0's and HISS's differed from the RPA's by 2 and 4% of it (root mean squares). No energy or level of this defect in an amorphous film was compared with a measurement, so those and their trends with composition are unchecked. We found no sound measured energy of a peroxide of In, Ga or Zn. In crystals, the enthalpies of making Li₂O₂, SrO₂ and BaO₂ from their metals' oxides and O₂ were compared with measured ones, at 298 K and with r²SCAN's harmonic modes. HSE06's were too high by 0.29 eV for each added O (a root mean square; 49% of their size), which misses our bar of 0.2 eV, DD-PBE0's by 49%, HISS's by 41% and r²SCAN's by 27%. HSE06's changes between metals were off by 17% of the measured changes, within our bar of 50%. HSE06's gap of amorphous InGaZnO₄ is 21% under measured ones, and DD-PBE0's and HISS's are 8 to 9% over."], "members": [{"member": "In:Ga:Zn = 0:1:1, cooled at 10 K/ps", "note": "Over 16 of 16 sites, with a standard error of about 0.06. Hops were searched at 14 sites, which lets a form settle lower.", "HSE06, relaxed": 1.81}, {"member": "In:Ga:Zn = 1:1:1, cooled at 10 K/ps", "note": "Over 31 of 32 sites, with a standard error of about 0.07. Hops were searched at 30 sites, which lets a form settle lower.", "HSE06, relaxed": 1.86}, {"member": "In:Ga:Zn = 2:1:1, cooled at 10 K/ps", "note": "Over 15 of 16 sites, with a standard error of about 0.07. Hops were searched at 16 sites, which lets a form settle lower.", "HSE06, relaxed": 1.89}, {"member": "In:Ga:Zn = 3:1:1, cooled at 10 K/ps", "note": "Over 16 of 16 sites, with a standard error of about 0.08. Hops were searched at 16 sites, which lets a form settle lower.", "HSE06, relaxed": 2.07}, {"member": "In:Ga:Zn = 4:1:1, cooled at 10 K/ps", "note": "Over 12 of 14 sites, with a standard error of about 0.09. Hops were searched at 14 sites, which lets a form settle lower.", "HSE06, relaxed": 1.91}, {"member": "In:Ga:Zn = 10:1:1, cooled at 30 K/ps", "note": "Over 14 of 14 sites, with a standard error of about 0.10. Hops were searched at 14 sites, which lets a form settle lower.", "HSE06, relaxed": 1.89}]}, {"quantity": "the mean over sites of the level (−1/−2) over the valence edge, in eV", "methods_and_checks": ["Plane-wave PAW DFT in our DFT code, in periodic amorphous cells of about 72 metal atoms that a learned potential quenched and r²SCAN relaxed. r²SCAN found the structures, and the hybrids are single points there. DD-PBE0 has 1/ε∞ of exact exchange, and HISS is a double range-separated hybrid. Each site is an O that was chosen at random, apart from its cell's others. \"HSE06, relaxed\" is no single point, but has each structure converged again in HSE06. At each charge DFT relaxed starting structures about the site. Where a first round of those gave a form of the wanted sort, with an even number of electrons, a learned potential proposed more. The lowest form of that sort was taken, which needn't be the lowest in the cell. Where hops were searched, it then settled, step by step, into any lower minimum that it reaches with its charge kept, either over less than 0.2 eV or, if that minimum is no hop away, by a way no higher than its lowest hop. The film wasn't annealed about it. At −2 the added O is an oxide ion like the rest, and is taken to be the one that is left over when all O are matched to the perfect film's sites by the least movement. At 0 two O are bonded, as a peroxide. The first starts lay within about 3.5 Å of the chosen O, and were followed wherever they relaxed to. The charge −1, which has one hole within 4.2 Å of the added O, was searched from their forms. A single hole counts as trapped if two atoms have at least 0.45 of its spin in r²SCAN, by Hirshfeld's moments. r²SCAN tends to spread a hole, and to distort the film too little about it. It may find none where a hybrid would, and the hybrids' single points may bind one too weakly. That, or a missed form, would make the correlation energy U too low. So a hole was also relaxed in HSE06 directly, with the metals pushed back from one O near the defect, and the spin set there. It began from r²SCAN's lowest minimum, or from the form with no hole, and r²SCAN's starts may include its result. In \"HSE06, relaxed\", levels and comparisons between sites take the lower of the two forms, unless that hole went over 4.2 Å away. Where it's over 0.1 eV the lower, those comparisons leave out the other methods' values that involve this charge, as a film's means always do. They leave out those values in every method where HSE06's hole didn't stay at the defect, and r²SCAN's lies over 0.2 eV above one that spread or went elsewhere. A formation energy has the Fermi level at the same method's conduction edge, counts O from ½O₂ at rest, and has Kumagai and Oba's correction for a charge's images. A level (q/q′) is the Fermi level at which those charges' lowest forms tie. Unless they say otherwise, levels are counted from the same method's conduction edge in the perfect cell, with its atoms at rest, so a positive one is in the band. The valence edge is that cell's highest filled level, and a level under it means that the holes would rather be in the band. Two charges' forms may lie at different places, and what is calculated from both then includes the energy of that move. A site that has no such form, as one that traps nothing, has no value. Two sites that lead to one form count once. The methods share their sites, so they can agree on a difference that is only the sites' scatter. At 30 sites of ten such defects in three compositions, r²SCAN's search was repeated with up to twice the starts and other random shakes. Of their 55 forms, 51 kept their energy within 0.05 eV. The other four differed by 0.3 to 0.5 eV (20 to 35% of r²SCAN's mean gap), two each way, so a search can miss a lower form. In cells four times as large, relaxed again in r²SCAN at the lower cutoff and with no new search, 55 formation energies moved by 0.13 eV, and 39 levels by 0.12 (root mean squares; both about 9% of that gap). Those of charged added O, of two holes and of two trapped electrons moved by up to 0.5. At the same structures, 16 r²SCAN levels differed in VASP by 0.04 eV, and 47 formation energies by 0.08 (root mean squares; 3 and 6% of that gap). From each method's conduction edge, 27 two-electron levels of added O, and of N, F or Cl in an O's place, lay on average 0.60 eV higher in r²SCAN than in the RPA with G₀W₀'s edge, and 0.42 higher in HSE06 (20 and 14% of G₀W₀'s gap). DD-PBE0's and HISS's differed from the RPA's by 2 and 4% of it (root mean squares). No energy or level of this defect in an amorphous film was compared with a measurement, so those and their trends with composition are unchecked. We found no sound measured energy of a peroxide of In, Ga or Zn. In crystals, the enthalpies of making Li₂O₂, SrO₂ and BaO₂ from their metals' oxides and O₂ were compared with measured ones, at 298 K and with r²SCAN's harmonic modes. HSE06's were too high by 0.29 eV for each added O (a root mean square; 49% of their size), which misses our bar of 0.2 eV, DD-PBE0's by 49%, HISS's by 41% and r²SCAN's by 27%. HSE06's changes between metals were off by 17% of the measured changes, within our bar of 50%. HSE06's gap of amorphous InGaZnO₄ is 21% under measured ones, and DD-PBE0's and HISS's are 8 to 9% over."], "members": [{"member": "In:Ga:Zn = 0:1:1, cooled at 10 K/ps", "note": "Over 14 of 16 sites, with a standard error of about 0.07. Hops were searched at 14 sites, which lets a form settle lower.", "HSE06, relaxed": 1.15}, {"member": "In:Ga:Zn = 1:1:1, cooled at 10 K/ps", "note": "Over 27 of 32 sites, with a standard error of about 0.04. Hops were searched at 30 sites, which lets a form settle lower.", "HSE06, relaxed": 1.09}, {"member": "In:Ga:Zn = 2:1:1, cooled at 10 K/ps", "note": "Over 13 of 16 sites, with a standard error of about 0.07. Hops were searched at 16 sites, which lets a form settle lower.", "HSE06, relaxed": 1.07}, {"member": "In:Ga:Zn = 3:1:1, cooled at 10 K/ps", "note": "Over 16 of 16 sites, with a standard error of about 0.06. Hops were searched at 16 sites, which lets a form settle lower.", "HSE06, relaxed": 1.19}, {"member": "In:Ga:Zn = 4:1:1, cooled at 10 K/ps", "note": "Over 14 of 14 sites, with a standard error of about 0.05. Hops were searched at 14 sites, which lets a form settle lower.", "HSE06, relaxed": 1.13}, {"member": "In:Ga:Zn = 10:1:1, cooled at 30 K/ps", "note": "Over 13 of 14 sites, with a standard error of about 0.06. Hops were searched at 14 sites, which lets a form settle lower.", "HSE06, relaxed": 1.2}]}, {"quantity": "the mean over sites of the correlation energy U, which is the second electron's level less the first's, in eV", "methods_and_checks": ["Plane-wave PAW DFT in our DFT code, in periodic amorphous cells of about 72 metal atoms that a learned potential quenched and r²SCAN relaxed. r²SCAN found the structures, and the hybrids are single points there. DD-PBE0 has 1/ε∞ of exact exchange, and HISS is a double range-separated hybrid. Each site is an O that was chosen at random, apart from its cell's others. \"HSE06, relaxed\" is no single point, but has each structure converged again in HSE06. At each charge DFT relaxed starting structures about the site. Where a first round of those gave a form of the wanted sort, with an even number of electrons, a learned potential proposed more. The lowest form of that sort was taken, which needn't be the lowest in the cell. Where hops were searched, it then settled, step by step, into any lower minimum that it reaches with its charge kept, either over less than 0.2 eV or, if that minimum is no hop away, by a way no higher than its lowest hop. The film wasn't annealed about it. At −2 the added O is an oxide ion like the rest, and is taken to be the one that is left over when all O are matched to the perfect film's sites by the least movement. At 0 two O are bonded, as a peroxide. The first starts lay within about 3.5 Å of the chosen O, and were followed wherever they relaxed to. The charge −1, which has one hole within 4.2 Å of the added O, was searched from their forms. A single hole counts as trapped if two atoms have at least 0.45 of its spin in r²SCAN, by Hirshfeld's moments. r²SCAN tends to spread a hole, and to distort the film too little about it. It may find none where a hybrid would, and the hybrids' single points may bind one too weakly. That, or a missed form, would make the correlation energy U too low. So a hole was also relaxed in HSE06 directly, with the metals pushed back from one O near the defect, and the spin set there. It began from r²SCAN's lowest minimum, or from the form with no hole, and r²SCAN's starts may include its result. In \"HSE06, relaxed\", levels and comparisons between sites take the lower of the two forms, unless that hole went over 4.2 Å away. Where it's over 0.1 eV the lower, those comparisons leave out the other methods' values that involve this charge, as a film's means always do. They leave out those values in every method where HSE06's hole didn't stay at the defect, and r²SCAN's lies over 0.2 eV above one that spread or went elsewhere. A formation energy has the Fermi level at the same method's conduction edge, counts O from ½O₂ at rest, and has Kumagai and Oba's correction for a charge's images. A level (q/q′) is the Fermi level at which those charges' lowest forms tie. Unless they say otherwise, levels are counted from the same method's conduction edge in the perfect cell, with its atoms at rest, so a positive one is in the band. The valence edge is that cell's highest filled level, and a level under it means that the holes would rather be in the band. Two charges' forms may lie at different places, and what is calculated from both then includes the energy of that move. A site that has no such form, as one that traps nothing, has no value. Two sites that lead to one form count once. The methods share their sites, so they can agree on a difference that is only the sites' scatter. At 30 sites of ten such defects in three compositions, r²SCAN's search was repeated with up to twice the starts and other random shakes. Of their 55 forms, 51 kept their energy within 0.05 eV. The other four differed by 0.3 to 0.5 eV (20 to 35% of r²SCAN's mean gap), two each way, so a search can miss a lower form. In cells four times as large, relaxed again in r²SCAN at the lower cutoff and with no new search, 55 formation energies moved by 0.13 eV, and 39 levels by 0.12 (root mean squares; both about 9% of that gap). Those of charged added O, of two holes and of two trapped electrons moved by up to 0.5. At the same structures, 16 r²SCAN levels differed in VASP by 0.04 eV, and 47 formation energies by 0.08 (root mean squares; 3 and 6% of that gap). From each method's conduction edge, 27 two-electron levels of added O, and of N, F or Cl in an O's place, lay on average 0.60 eV higher in r²SCAN than in the RPA with G₀W₀'s edge, and 0.42 higher in HSE06 (20 and 14% of G₀W₀'s gap). DD-PBE0's and HISS's differed from the RPA's by 2 and 4% of it (root mean squares). No energy or level of this defect in an amorphous film was compared with a measurement, so those and their trends with composition are unchecked. We found no sound measured energy of a peroxide of In, Ga or Zn. In crystals, the enthalpies of making Li₂O₂, SrO₂ and BaO₂ from their metals' oxides and O₂ were compared with measured ones, at 298 K and with r²SCAN's harmonic modes. HSE06's were too high by 0.29 eV for each added O (a root mean square; 49% of their size), which misses our bar of 0.2 eV, DD-PBE0's by 49%, HISS's by 41% and r²SCAN's by 27%. HSE06's changes between metals were off by 17% of the measured changes, within our bar of 50%. HSE06's gap of amorphous InGaZnO₄ is 21% under measured ones, and DD-PBE0's and HISS's are 8 to 9% over."], "members": [{"member": "In:Ga:Zn = 0:1:1, cooled at 10 K/ps", "note": "Over 16 of 16 sites, with a standard error of about 0.07. Hops were searched at 14 sites, which lets a form settle lower.", "HSE06, relaxed": -0.66}, {"member": "In:Ga:Zn = 1:1:1, cooled at 10 K/ps", "note": "Over 30 of 32 sites, with a standard error of about 0.08. Hops were searched at 30 sites, which lets a form settle lower.", "HSE06, relaxed": -0.81}, {"member": "In:Ga:Zn = 2:1:1, cooled at 10 K/ps", "note": "Over 14 of 16 sites, with a standard error of about 0.07. Hops were searched at 16 sites, which lets a form settle lower.", "HSE06, relaxed": -0.86}, {"member": "In:Ga:Zn = 3:1:1, cooled at 10 K/ps", "note": "Over 16 of 16 sites, with a standard error of about 0.10. Hops were searched at 16 sites, which lets a form settle lower.", "HSE06, relaxed": -0.88}, {"member": "In:Ga:Zn = 4:1:1, cooled at 10 K/ps", "note": "Over 12 of 14 sites, with a standard error of about 0.08. Hops were searched at 14 sites, which lets a form settle lower.", "HSE06, relaxed": -0.81}, {"member": "In:Ga:Zn = 10:1:1, cooled at 30 K/ps", "note": "Over 14 of 14 sites, with a standard error of about 0.13. Hops were searched at 14 sites, which lets a form settle lower.", "HSE06, relaxed": -0.72}]}, {"quantity": "the mean over sites of the formation energy at charge 0, in eV", "methods_and_checks": ["Plane-wave PAW DFT in our DFT code, in periodic amorphous cells of about 72 metal atoms that a learned potential quenched and r²SCAN relaxed. r²SCAN found the structures, and the hybrids are single points there. DD-PBE0 has 1/ε∞ of exact exchange, and HISS is a double range-separated hybrid. Each site is an O that was chosen at random, apart from its cell's others. \"HSE06, relaxed\" is no single point, but has each structure converged again in HSE06. At each charge DFT relaxed starting structures about the site. Where a first round of those gave a form of the wanted sort, with an even number of electrons, a learned potential proposed more. The lowest form of that sort was taken, which needn't be the lowest in the cell. Where hops were searched, it then settled, step by step, into any lower minimum that it reaches with its charge kept, either over less than 0.2 eV or, if that minimum is no hop away, by a way no higher than its lowest hop. The film wasn't annealed about it. At −2 the added O is an oxide ion like the rest, and is taken to be the one that is left over when all O are matched to the perfect film's sites by the least movement. At 0 two O are bonded, as a peroxide. The first starts lay within about 3.5 Å of the chosen O, and were followed wherever they relaxed to. The charge −1, which has one hole within 4.2 Å of the added O, was searched from their forms. A single hole counts as trapped if two atoms have at least 0.45 of its spin in r²SCAN, by Hirshfeld's moments. r²SCAN tends to spread a hole, and to distort the film too little about it. It may find none where a hybrid would, and the hybrids' single points may bind one too weakly. That, or a missed form, would make the correlation energy U too low. So a hole was also relaxed in HSE06 directly, with the metals pushed back from one O near the defect, and the spin set there. It began from r²SCAN's lowest minimum, or from the form with no hole, and r²SCAN's starts may include its result. In \"HSE06, relaxed\", levels and comparisons between sites take the lower of the two forms, unless that hole went over 4.2 Å away. Where it's over 0.1 eV the lower, those comparisons leave out the other methods' values that involve this charge, as a film's means always do. They leave out those values in every method where HSE06's hole didn't stay at the defect, and r²SCAN's lies over 0.2 eV above one that spread or went elsewhere. A formation energy has the Fermi level at the same method's conduction edge, counts O from ½O₂ at rest, and has Kumagai and Oba's correction for a charge's images. A level (q/q′) is the Fermi level at which those charges' lowest forms tie. Unless they say otherwise, levels are counted from the same method's conduction edge in the perfect cell, with its atoms at rest, so a positive one is in the band. The valence edge is that cell's highest filled level, and a level under it means that the holes would rather be in the band. Two charges' forms may lie at different places, and what is calculated from both then includes the energy of that move. A site that has no such form, as one that traps nothing, has no value. Two sites that lead to one form count once. The methods share their sites, so they can agree on a difference that is only the sites' scatter. At 30 sites of ten such defects in three compositions, r²SCAN's search was repeated with up to twice the starts and other random shakes. Of their 55 forms, 51 kept their energy within 0.05 eV. The other four differed by 0.3 to 0.5 eV (20 to 35% of r²SCAN's mean gap), two each way, so a search can miss a lower form. In cells four times as large, relaxed again in r²SCAN at the lower cutoff and with no new search, 55 formation energies moved by 0.13 eV, and 39 levels by 0.12 (root mean squares; both about 9% of that gap). Those of charged added O, of two holes and of two trapped electrons moved by up to 0.5. At the same structures, 16 r²SCAN levels differed in VASP by 0.04 eV, and 47 formation energies by 0.08 (root mean squares; 3 and 6% of that gap). From each method's conduction edge, 27 two-electron levels of added O, and of N, F or Cl in an O's place, lay on average 0.60 eV higher in r²SCAN than in the RPA with G₀W₀'s edge, and 0.42 higher in HSE06 (20 and 14% of G₀W₀'s gap). DD-PBE0's and HISS's differed from the RPA's by 2 and 4% of it (root mean squares). No energy or level of this defect in an amorphous film was compared with a measurement, so those and their trends with composition are unchecked. We found no sound measured energy of a peroxide of In, Ga or Zn. In crystals, the enthalpies of making Li₂O₂, SrO₂ and BaO₂ from their metals' oxides and O₂ were compared with measured ones, at 298 K and with r²SCAN's harmonic modes. HSE06's were too high by 0.29 eV for each added O (a root mean square; 49% of their size), which misses our bar of 0.2 eV, DD-PBE0's by 49%, HISS's by 41% and r²SCAN's by 27%. HSE06's changes between metals were off by 17% of the measured changes, within our bar of 50%. HSE06's gap of amorphous InGaZnO₄ is 21% under measured ones, and DD-PBE0's and HISS's are 8 to 9% over."], "members": [{"member": "In:Ga:Zn = 0:1:1, cooled at 10 K/ps", "note": "Over 16 of 16 sites, with a standard error of about 0.04. Hops were searched at 14 sites, which lets a form settle lower.", "r²SCAN": 0.8, "HSE06": 0.98, "DD-PBE0": 0.96, "HISS": 0.91, "HSE06, relaxed": 0.97}, {"member": "In:Ga:Zn = 1:1:1, cooled at 10 K/ps", "note": "Over 32 of 32 sites, with a standard error of about 0.04. Hops were searched at 30 sites, which lets a form settle lower.", "r²SCAN": 0.79, "HSE06": 0.97, "DD-PBE0": 0.96, "HISS": 0.89, "HSE06, relaxed": 0.96}, {"member": "In:Ga:Zn = 2:1:1, cooled at 10 K/ps", "note": "Over 16 of 16 sites, with a standard error of about 0.04. Hops were searched at 16 sites, which lets a form settle lower.", "r²SCAN": 0.7, "HSE06": 0.91, "DD-PBE0": 0.9, "HISS": 0.85, "HSE06, relaxed": 0.91}, {"member": "In:Ga:Zn = 3:1:1, cooled at 10 K/ps", "note": "Over 16 of 16 sites, with a standard error of about 0.06. Hops were searched at 16 sites, which lets a form settle lower.", "r²SCAN": 0.64, "HSE06": 0.79, "DD-PBE0": 0.78, "HISS": 0.66, "HSE06, relaxed": 0.78}, {"member": "In:Ga:Zn = 4:1:1, cooled at 10 K/ps", "note": "Over 12 of 14 sites, with a standard error of about 0.07. Hops were searched at 14 sites, which lets a form settle lower.", "r²SCAN": 0.55, "HSE06": 0.73, "DD-PBE0": 0.72, "HISS": 0.63, "HSE06, relaxed": 0.73}, {"member": "In:Ga:Zn = 10:1:1, cooled at 30 K/ps", "note": "Over 14 of 14 sites, with a standard error of about 0.06. Hops were searched at 14 sites, which lets a form settle lower.", "r²SCAN": 0.73, "HSE06": 0.89, "DD-PBE0": 0.88, "HISS": 0.78, "HSE06, relaxed": 0.88}], "agreement": {"margin": 0.1, "all methods": {"on_each_member's_sign": {"agree": 6, "disagree": 0}, "on_each_pair's_order": {"agree": 6, "disagree": 0, "too_close_to_tell": 9}}, "HSE06 against r²SCAN": {"on_each_member's_sign": {"agree": 6, "disagree": 0}, "on_each_pair's_order": {"agree": 6, "disagree": 0, "too_close_to_tell": 9}, "mean_difference": 0.177, "mean_absolute_difference_as_percent_of_the_mean_size": 25.2, "mean_absolute_difference_in_changes_between_members_as_percent_of_their_mean_size": 20.8}, "DD-PBE0 against r²SCAN": {"on_each_member's_sign": {"agree": 6, "disagree": 0}, "on_each_pair's_order": {"agree": 6, "disagree": 0, "too_close_to_tell": 9}, "mean_difference": 0.165, "mean_absolute_difference_as_percent_of_the_mean_size": 23.5, "mean_absolute_difference_in_changes_between_members_as_percent_of_their_mean_size": 21.4}, "HISS against r²SCAN": {"on_each_member's_sign": {"agree": 6, "disagree": 0}, "on_each_pair's_order": {"agree": 6, "disagree": 0, "too_close_to_tell": 9}, "mean_difference": 0.085, "mean_absolute_difference_as_percent_of_the_mean_size": 12.1, "mean_absolute_difference_in_changes_between_members_as_percent_of_their_mean_size": 49.1}, "HSE06, relaxed against r²SCAN": {"on_each_member's_sign": {"agree": 6, "disagree": 0}, "on_each_pair's_order": {"agree": 6, "disagree": 0, "too_close_to_tell": 9}, "mean_difference": 0.17, "mean_absolute_difference_as_percent_of_the_mean_size": 24.2, "mean_absolute_difference_in_changes_between_members_as_percent_of_their_mean_size": 25.4}}}, {"quantity": "the mean over sites of the formation energy at charge −1, in eV", "methods_and_checks": ["Plane-wave PAW DFT in our DFT code, in periodic amorphous cells of about 72 metal atoms that a learned potential quenched and r²SCAN relaxed. r²SCAN found the structures, and the hybrids are single points there. DD-PBE0 has 1/ε∞ of exact exchange, and HISS is a double range-separated hybrid. Each site is an O that was chosen at random, apart from its cell's others. \"HSE06, relaxed\" is no single point, but has each structure converged again in HSE06. At each charge DFT relaxed starting structures about the site. Where a first round of those gave a form of the wanted sort, with an even number of electrons, a learned potential proposed more. The lowest form of that sort was taken, which needn't be the lowest in the cell. Where hops were searched, it then settled, step by step, into any lower minimum that it reaches with its charge kept, either over less than 0.2 eV or, if that minimum is no hop away, by a way no higher than its lowest hop. The film wasn't annealed about it. At −2 the added O is an oxide ion like the rest, and is taken to be the one that is left over when all O are matched to the perfect film's sites by the least movement. At 0 two O are bonded, as a peroxide. The first starts lay within about 3.5 Å of the chosen O, and were followed wherever they relaxed to. The charge −1, which has one hole within 4.2 Å of the added O, was searched from their forms. A single hole counts as trapped if two atoms have at least 0.45 of its spin in r²SCAN, by Hirshfeld's moments. r²SCAN tends to spread a hole, and to distort the film too little about it. It may find none where a hybrid would, and the hybrids' single points may bind one too weakly. That, or a missed form, would make the correlation energy U too low. So a hole was also relaxed in HSE06 directly, with the metals pushed back from one O near the defect, and the spin set there. It began from r²SCAN's lowest minimum, or from the form with no hole, and r²SCAN's starts may include its result. In \"HSE06, relaxed\", levels and comparisons between sites take the lower of the two forms, unless that hole went over 4.2 Å away. Where it's over 0.1 eV the lower, those comparisons leave out the other methods' values that involve this charge, as a film's means always do. They leave out those values in every method where HSE06's hole didn't stay at the defect, and r²SCAN's lies over 0.2 eV above one that spread or went elsewhere. A formation energy has the Fermi level at the same method's conduction edge, counts O from ½O₂ at rest, and has Kumagai and Oba's correction for a charge's images. A level (q/q′) is the Fermi level at which those charges' lowest forms tie. Unless they say otherwise, levels are counted from the same method's conduction edge in the perfect cell, with its atoms at rest, so a positive one is in the band. The valence edge is that cell's highest filled level, and a level under it means that the holes would rather be in the band. Two charges' forms may lie at different places, and what is calculated from both then includes the energy of that move. A site that has no such form, as one that traps nothing, has no value. Two sites that lead to one form count once. The methods share their sites, so they can agree on a difference that is only the sites' scatter. At 30 sites of ten such defects in three compositions, r²SCAN's search was repeated with up to twice the starts and other random shakes. Of their 55 forms, 51 kept their energy within 0.05 eV. The other four differed by 0.3 to 0.5 eV (20 to 35% of r²SCAN's mean gap), two each way, so a search can miss a lower form. In cells four times as large, relaxed again in r²SCAN at the lower cutoff and with no new search, 55 formation energies moved by 0.13 eV, and 39 levels by 0.12 (root mean squares; both about 9% of that gap). Those of charged added O, of two holes and of two trapped electrons moved by up to 0.5. At the same structures, 16 r²SCAN levels differed in VASP by 0.04 eV, and 47 formation energies by 0.08 (root mean squares; 3 and 6% of that gap). From each method's conduction edge, 27 two-electron levels of added O, and of N, F or Cl in an O's place, lay on average 0.60 eV higher in r²SCAN than in the RPA with G₀W₀'s edge, and 0.42 higher in HSE06 (20 and 14% of G₀W₀'s gap). DD-PBE0's and HISS's differed from the RPA's by 2 and 4% of it (root mean squares). No energy or level of this defect in an amorphous film was compared with a measurement, so those and their trends with composition are unchecked. We found no sound measured energy of a peroxide of In, Ga or Zn. In crystals, the enthalpies of making Li₂O₂, SrO₂ and BaO₂ from their metals' oxides and O₂ were compared with measured ones, at 298 K and with r²SCAN's harmonic modes. HSE06's were too high by 0.29 eV for each added O (a root mean square; 49% of their size), which misses our bar of 0.2 eV, DD-PBE0's by 49%, HISS's by 41% and r²SCAN's by 27%. HSE06's changes between metals were off by 17% of the measured changes, within our bar of 50%. HSE06's gap of amorphous InGaZnO₄ is 21% under measured ones, and DD-PBE0's and HISS's are 8 to 9% over."], "members": [{"member": "In:Ga:Zn = 0:1:1, cooled at 10 K/ps", "note": "Over 13 of 16 sites, with a standard error of about 0.07. Hops were searched at 14 sites, which lets a form settle lower.", "HSE06, relaxed": -0.14}, {"member": "In:Ga:Zn = 1:1:1, cooled at 10 K/ps", "note": "Over 28 of 32 sites, with a standard error of about 0.05. Hops were searched at 30 sites, which lets a form settle lower.", "HSE06, relaxed": 0.28}, {"member": "In:Ga:Zn = 2:1:1, cooled at 10 K/ps", "note": "Over 14 of 16 sites, with a standard error of about 0.06. Hops were searched at 16 sites, which lets a form settle lower.", "HSE06, relaxed": 0.37}, {"member": "In:Ga:Zn = 3:1:1, cooled at 10 K/ps", "note": "Over 16 of 16 sites, with a standard error of about 0.06. Hops were searched at 16 sites, which lets a form settle lower.", "HSE06, relaxed": 0.56}, {"member": "In:Ga:Zn = 4:1:1, cooled at 10 K/ps", "note": "Over 13 of 14 sites, with a standard error of about 0.06. Hops were searched at 14 sites, which lets a form settle lower.", "HSE06, relaxed": 0.36}, {"member": "In:Ga:Zn = 10:1:1, cooled at 30 K/ps", "note": "Over 12 of 14 sites, with a standard error of about 0.10. Hops were searched at 14 sites, which lets a form settle lower.", "HSE06, relaxed": 0.64}]}, {"quantity": "the mean over sites of the formation energy at charge −2, in eV", "methods_and_checks": ["Plane-wave PAW DFT in our DFT code, in periodic amorphous cells of about 72 metal atoms that a learned potential quenched and r²SCAN relaxed. r²SCAN found the structures, and the hybrids are single points there. DD-PBE0 has 1/ε∞ of exact exchange, and HISS is a double range-separated hybrid. Each site is an O that was chosen at random, apart from its cell's others. \"HSE06, relaxed\" is no single point, but has each structure converged again in HSE06. At each charge DFT relaxed starting structures about the site. Where a first round of those gave a form of the wanted sort, with an even number of electrons, a learned potential proposed more. The lowest form of that sort was taken, which needn't be the lowest in the cell. Where hops were searched, it then settled, step by step, into any lower minimum that it reaches with its charge kept, either over less than 0.2 eV or, if that minimum is no hop away, by a way no higher than its lowest hop. The film wasn't annealed about it. At −2 the added O is an oxide ion like the rest, and is taken to be the one that is left over when all O are matched to the perfect film's sites by the least movement. At 0 two O are bonded, as a peroxide. The first starts lay within about 3.5 Å of the chosen O, and were followed wherever they relaxed to. The charge −1, which has one hole within 4.2 Å of the added O, was searched from their forms. A single hole counts as trapped if two atoms have at least 0.45 of its spin in r²SCAN, by Hirshfeld's moments. r²SCAN tends to spread a hole, and to distort the film too little about it. It may find none where a hybrid would, and the hybrids' single points may bind one too weakly. That, or a missed form, would make the correlation energy U too low. So a hole was also relaxed in HSE06 directly, with the metals pushed back from one O near the defect, and the spin set there. It began from r²SCAN's lowest minimum, or from the form with no hole, and r²SCAN's starts may include its result. In \"HSE06, relaxed\", levels and comparisons between sites take the lower of the two forms, unless that hole went over 4.2 Å away. Where it's over 0.1 eV the lower, those comparisons leave out the other methods' values that involve this charge, as a film's means always do. They leave out those values in every method where HSE06's hole didn't stay at the defect, and r²SCAN's lies over 0.2 eV above one that spread or went elsewhere. A formation energy has the Fermi level at the same method's conduction edge, counts O from ½O₂ at rest, and has Kumagai and Oba's correction for a charge's images. A level (q/q′) is the Fermi level at which those charges' lowest forms tie. Unless they say otherwise, levels are counted from the same method's conduction edge in the perfect cell, with its atoms at rest, so a positive one is in the band. The valence edge is that cell's highest filled level, and a level under it means that the holes would rather be in the band. Two charges' forms may lie at different places, and what is calculated from both then includes the energy of that move. A site that has no such form, as one that traps nothing, has no value. Two sites that lead to one form count once. The methods share their sites, so they can agree on a difference that is only the sites' scatter. At 30 sites of ten such defects in three compositions, r²SCAN's search was repeated with up to twice the starts and other random shakes. Of their 55 forms, 51 kept their energy within 0.05 eV. The other four differed by 0.3 to 0.5 eV (20 to 35% of r²SCAN's mean gap), two each way, so a search can miss a lower form. In cells four times as large, relaxed again in r²SCAN at the lower cutoff and with no new search, 55 formation energies moved by 0.13 eV, and 39 levels by 0.12 (root mean squares; both about 9% of that gap). Those of charged added O, of two holes and of two trapped electrons moved by up to 0.5. At the same structures, 16 r²SCAN levels differed in VASP by 0.04 eV, and 47 formation energies by 0.08 (root mean squares; 3 and 6% of that gap). From each method's conduction edge, 27 two-electron levels of added O, and of N, F or Cl in an O's place, lay on average 0.60 eV higher in r²SCAN than in the RPA with G₀W₀'s edge, and 0.42 higher in HSE06 (20 and 14% of G₀W₀'s gap). DD-PBE0's and HISS's differed from the RPA's by 2 and 4% of it (root mean squares). No energy or level of this defect in an amorphous film was compared with a measurement, so those and their trends with composition are unchecked. We found no sound measured energy of a peroxide of In, Ga or Zn. In crystals, the enthalpies of making Li₂O₂, SrO₂ and BaO₂ from their metals' oxides and O₂ were compared with measured ones, at 298 K and with r²SCAN's harmonic modes. HSE06's were too high by 0.29 eV for each added O (a root mean square; 49% of their size), which misses our bar of 0.2 eV, DD-PBE0's by 49%, HISS's by 41% and r²SCAN's by 27%. HSE06's changes between metals were off by 17% of the measured changes, within our bar of 50%. HSE06's gap of amorphous InGaZnO₄ is 21% under measured ones, and DD-PBE0's and HISS's are 8 to 9% over."], "members": [{"member": "In:Ga:Zn = 0:1:1, cooled at 10 K/ps", "note": "Over 14 of 16 sites, with a standard error of about 0.10. Hops were searched at 14 sites, which lets a form settle lower.", "r²SCAN": -1.64, "HSE06": -1.92, "DD-PBE0": -3.0, "HISS": -2.8, "HSE06, relaxed": -1.95}, {"member": "In:Ga:Zn = 1:1:1, cooled at 10 K/ps", "note": "Over 27 of 32 sites, with a standard error of about 0.07. Hops were searched at 30 sites, which lets a form settle lower.", "r²SCAN": -0.97, "HSE06": -1.13, "DD-PBE0": -1.95, "HISS": -2.05, "HSE06, relaxed": -1.19}, {"member": "In:Ga:Zn = 2:1:1, cooled at 10 K/ps", "note": "Over 13 of 16 sites, with a standard error of about 0.09. Hops were searched at 16 sites, which lets a form settle lower.", "r²SCAN": -0.77, "HSE06": -0.87, "DD-PBE0": -1.63, "HISS": -1.81, "HSE06, relaxed": -0.95}, {"member": "In:Ga:Zn = 3:1:1, cooled at 10 K/ps", "note": "Over 16 of 16 sites, with a standard error of about 0.10. Hops were searched at 16 sites, which lets a form settle lower.", "r²SCAN": -0.39, "HSE06": -0.46, "DD-PBE0": -1.16, "HISS": -1.41, "HSE06, relaxed": -0.55}, {"member": "In:Ga:Zn = 4:1:1, cooled at 10 K/ps", "note": "Over 13 of 14 sites, with a standard error of about 0.09. Hops were searched at 14 sites, which lets a form settle lower.", "r²SCAN": -0.63, "HSE06": -0.76, "DD-PBE0": -1.44, "HISS": -1.83, "HSE06, relaxed": -0.84}, {"member": "In:Ga:Zn = 10:1:1, cooled at 30 K/ps", "note": "Over 12 of 14 sites, with a standard error of about 0.11. Hops were searched at 14 sites, which lets a form settle lower.", "r²SCAN": -0.24, "HSE06": -0.27, "DD-PBE0": -0.89, "HISS": -1.22, "HSE06, relaxed": -0.35}], "agreement": {"margin": 0.15, "all methods": {"on_each_member's_sign": {"agree": 6, "disagree": 0}, "on_each_pair's_order": {"agree": 13, "disagree": 0, "too_close_to_tell": 2}}, "HSE06 against r²SCAN": {"on_each_member's_sign": {"agree": 6, "disagree": 0}, "on_each_pair's_order": {"agree": 13, "disagree": 0, "too_close_to_tell": 2}, "mean_difference": -0.128, "mean_absolute_difference_as_percent_of_the_mean_size": 16.6, "mean_absolute_difference_in_changes_between_members_as_percent_of_their_mean_size": 17.5}, "DD-PBE0 against r²SCAN": {"on_each_member's_sign": {"agree": 6, "disagree": 0}, "on_each_pair's_order": {"agree": 13, "disagree": 0, "too_close_to_tell": 2}, "mean_difference": -0.905, "mean_absolute_difference_as_percent_of_the_mean_size": 117.0, "mean_absolute_difference_in_changes_between_members_as_percent_of_their_mean_size": 47.6}, "HISS against r²SCAN": {"on_each_member's_sign": {"agree": 6, "disagree": 0}, "on_each_pair's_order": {"agree": 13, "disagree": 0, "too_close_to_tell": 2}, "mean_difference": -1.08, "mean_absolute_difference_as_percent_of_the_mean_size": 139.7, "mean_absolute_difference_in_changes_between_members_as_percent_of_their_mean_size": 17.6}, "HSE06, relaxed against r²SCAN": {"on_each_member's_sign": {"agree": 6, "disagree": 0}, "on_each_pair's_order": {"agree": 13, "disagree": 0, "too_close_to_tell": 2}, "mean_difference": -0.198, "mean_absolute_difference_as_percent_of_the_mean_size": 25.6, "mean_absolute_difference_in_changes_between_members_as_percent_of_their_mean_size": 13.6}}}]}